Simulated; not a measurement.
{"material": "Cu in Mo at 400 K", "family": "solutes at the grain boundaries of liners, plugs and other chip metals", "design": {"metal": "Mo", "solute": "Cu", "kelvin": 400}, "subject": "A solute's segregation to high-angle grain boundaries of a metal", "method": "The DFT code: r²SCAN with PAW at 420 eV and Gaussian smearing of 0.2 eV, extrapolated to none, with spin where the host is Co, and a starting spin on solutes that may keep one. One solute lies in a crystal of 96 to 128 atoms, or at one of three high-angle boundaries in a periodic bicrystal of 80 to 112. The learned potential PET-OMat (or PET-MAD, for Ti, and for O and F in Co, Mo and W) picks up to four sites at each, and DFT relaxes them. The boundaries' widths, the harmonic vibrations and the thermal expansion come from such a potential. White and Coghlan's isotherm combines the sites. Each energy is corrected, from DFT's stress, for the strain that the cell would release if the grain could swell or the boundary widen. The boundary's stiffness is the potential's.", "check_against_measurements": {"summary": "No usable free energy of one solute was found measured in any of these metals, so the checks are on others. On fourteen pairs in Cu, Ni, Al, Pt and Nb, the change between two solutes was 0.28 eV off, against 0.46 for predicting no change, and on ten in Fe it was 0.55 against 0.35, mostly since P and S were 1.1 and 0.7 eV too strong, with nearly every large change in the right direction. The measured values were about 0.6 of ours, so the error grows with the strength. Four pairs in hcp metals were checked, which is too few for a verdict. Ca and Y in Mg (−0.37 and −0.25 eV) were near the −0.32 and −0.27 that we derived from single boundaries' profiles (Mouhib 2024, whose own value from the peak is about −0.16, and Robson 2016). Co and Cr in Zr were too strong by 1.2 and 0.5 eV, against tracer diffusion's −0.07 and 0 (Corvalán Moya 2007), and the cause is unchecked. In an as-grown Ru film, which needn't be at equilibrium, one impurity that segregates in our calculation wasn't enriched at the boundaries (Wang and co-workers). Nothing checks the deepest site or the added volume, and the clean boundaries' energies, which the reports print, failed a check against hot metals, by threefold in W and Mo.", "properties": {"free energy of segregation to the boundaries": {"bar": "unchecked", "least_change_taken_as_resolved": "0.7 eV"}}, "failed": {"a clean boundary's energy": "an error in a change of 0.60 in the logarithm, against a bar of 0.30 and 0.50 for predicting no change"}}, "limits": "Three ordered boundaries stand for a polycrystal's. The sites fill independently, so solutes neither attract nor repel one another, beyond their own images 5 to 10 Å away. Whether the solute would dissolve or precipitate isn't tested. A site is set aside if the boundary rebuilds around it and stays so without the solute. In the small cell one grain can slide about 1 Å towards a solute. Such sites are kept, and their number is rough. A solute with no preference comes out near −0.05 eV, since the sites that are counted can make several monolayers. The boundaries in Ti, hcp Co and Au include twins or other boundaries of low energy, since some that are more general rebuild in the potential. r²SCAN in the DFT code gives hcp Co a fault of −75 mJ/m², against a measured 27 (Korner 1983), and magnetises Pd, which is held nonmagnetic here. The causes are unchecked. A solute with spin starts from one state in each cell, and no lower one is sought. In test cells of non-magnetic metals, of which only Cu's had a grain boundary, other starts lowered none by more than 0.13 eV, except Co in Au (0.7 eV). At the twist boundaries of Ti and hcp Co, the k-mesh lacks some of the cell's symmetry along its long axis, which the DFT code may warn of. The effect wasn't measured.", "values": [{"property": "volume that one dissolved atom adds", "value": -3.151, "unit": "Å³"}, {"property": "free energy of segregation to the boundaries", "value": -1.0, "unit": "eV"}, {"property": "segregation energy at the deepest site that was calculated", "value": -1.383, "unit": "eV"}], "free_energy_of_segregation_eV_by_kelvin": {"400": -1.0, "500": -0.983, "600": -0.965, "700": -0.944, "800": -0.923, "900": -0.9}, "report": "Mo is bcc here, with a = 3.151 Å and a bulk modulus of 271 GPa.\nIn the grain, Cu (in place of one Mo, 14 neighbours at 2.75–3.10 Å and the next at 4.46) changes the volume by -3.15 Å³, or -20% of one Mo atom's. The learned potential PET-OMat relaxed that cell, and r²SCAN relaxed it further.\nThe energy to move one Cu from the grain to each site, without vibrations, so that a negative one attracts it. The learned potential PET-OMat picked and first relaxed these sites, and r²SCAN in the DFT code relaxed them further wherever its forces asked for that. A site's number names a place in that clean boundary, and is the same for every solute in this metal. Its count can take in other sites that are nearly alike.\n  Σ3(111) tilt, clean 2.05 J/m² at 0 K:\n    -1.08 eV, counted as 11.6 sites/nm² (in place of one Mo, 0.2 Å from site 1, with like sites only 2.45 Å apart, 11 neighbours at 2.44–3.02 Å and the next at 4.04)\n    -0.95 eV, counted as 5.8 sites/nm² (interstitial, 11 neighbours at 2.30–2.90 Å and the next at 3.86)\n  Σ5(310) tilt, clean 1.83 J/m² at 0 K:\n    -0.55 eV, counted as 12.7 sites/nm² (in place of one Mo, 0.2 Å from site 2, with like sites only 2.54 Å apart, 10 neighbours at 2.55–2.99 Å and the next at 3.27)\n    -0.29 eV, counted as 12.7 sites/nm² (in place of one Mo, 0.1 Å from site 3, 13 neighbours at 2.64–3.17 Å and the next at 4.10)\n    -0.11 eV, counted as 6.4 sites/nm² (interstitial, 9 neighbours at 2.35–3.02 Å and the next at 3.71)\n  Σ5(210) tilt, clean 2.24 J/m² at 0 K:\n    -1.38 eV, counted as 4.5 sites/nm² (in place of one Mo, 0.2 Å from site 1, 12 neighbours at 2.50–3.22 Å and the next at 4.18)\n    -1.14 eV, counted as 4.5 sites/nm² (interstitial, 10 neighbours at 2.42–2.91 Å and the next at 3.94)\n    -0.87 eV, counted as 4.5 sites/nm² (in place of one Mo, 0.2 Å from site 4, 12 neighbours at 2.51–3.28 Å and the next at 3.89)\nTo the three boundaries together, at 400 K and a quarter of a monolayer, the free energy of segregation is -1.00 eV. It would be -1.08 without the vibrations and thermal expansion, which are the learned potential's, on the structures that it relaxed.\nThe isotherm gives every solute a lone atom's energy, even on neighbouring sites. If only every second one could fill where like sites are marked as close, and no site but those listed, the free energy would be -0.97 eV.", "cells": [{"cell": "clean grain", "k_mesh": [6, 6, 6], "energy_eV": -635852.1504372944, "stress_GPa": [[0.0661, 0.0, -0.0], [0.0, 0.0661, 0.0], [-0.0, 0.0, 0.0661]], "total_site_moment_bohr_magnetons": 0.0, "start_made_by": "the ideal lattice", "start_angstrom": {"symbols": ["Mo", "Mo", "Mo", "Mo", "Mo", "Mo", "Mo", "Mo", "Mo", "Mo", "Mo", "Mo", "Mo", "Mo", "Mo", "Mo", "Mo", "Mo", "Mo", "Mo", "Mo", "Mo", "Mo", "Mo", "Mo", "Mo", "Mo", "Mo", "Mo", "Mo", "Mo", "Mo", "Mo", "Mo", "Mo", "Mo", "Mo", "Mo", "Mo", "Mo", "Mo", "Mo", "Mo", "Mo", "Mo", "Mo", "Mo", "Mo", "Mo", "Mo", "Mo", "Mo", "Mo", "Mo", "Mo", "Mo", "Mo", "Mo", "Mo", "Mo", "Mo", "Mo", "Mo", "Mo", "Mo", "Mo", "Mo", "Mo", "Mo", "Mo", "Mo", "Mo", "Mo", "Mo", "Mo", "Mo", "Mo", "Mo", "Mo", "Mo", "Mo", "Mo", "Mo", "Mo", "Mo", "Mo", "Mo", "Mo", "Mo", "Mo", "Mo", "Mo", "Mo", "Mo", "Mo", "Mo", "Mo", "Mo", "Mo", "Mo", "Mo", "Mo", "Mo", "Mo", "Mo", "Mo", "Mo", "Mo", "Mo", "Mo", "Mo", "Mo", "Mo", "Mo", "Mo", "Mo", "Mo", "Mo", "Mo", "Mo", "Mo", "Mo", "Mo", "Mo", "Mo", "Mo", "Mo", "Mo"], "cell": [[12.6044, 0.0, 0.0], [0.0, 12.6044, 0.0], [0.0, 0.0, 12.6044]], "positions": [[0.0, 0.0, 0.0], [1.57555, 1.57555, 1.57555], [0.0, 0.0, 3.1511], [1.57555, 1.57555, 4.72665], [0.0, 0.0, 6.3022], [1.57555, 1.57555, 7.87775], [0.0, 0.0, 9.4533], [1.57555, 1.57555, 11.02885], [0.0, 3.1511, 0.0], [1.57555, 4.72665, 1.57555], [0.0, 3.1511, 3.1511], [1.57555, 4.72665, 4.72665], [0.0, 3.1511, 6.3022], [1.57555, 4.72665, 7.87775], [0.0, 3.1511, 9.4533], [1.57555, 4.72665, 11.02885], [0.0, 6.3022, 0.0], [1.57555, 7.87775, 1.57555], [0.0, 6.3022, 3.1511], [1.57555, 7.87775, 4.72665], [0.0, 6.3022, 6.3022], [1.57555, 7.87775, 7.87775], [0.0, 6.3022, 9.4533], [1.57555, 7.87775, 11.02885], [0.0, 9.4533, 0.0], [1.57555, 11.02885, 1.57555], [0.0, 9.4533, 3.1511], [1.57555, 11.02885, 4.72665], [0.0, 9.4533, 6.3022], [1.57555, 11.02885, 7.87775], [0.0, 9.4533, 9.4533], [1.57555, 11.02885, 11.02885], [3.1511, 0.0, 0.0], [4.72665, 1.57555, 1.57555], [3.1511, 0.0, 3.1511], [4.72665, 1.57555, 4.72665], [3.1511, 0.0, 6.3022], [4.72665, 1.57555, 7.87775], [3.1511, 0.0, 9.4533], [4.72665, 1.57555, 11.02885], [3.1511, 3.1511, 0.0], [4.72665, 4.72665, 1.57555], [3.1511, 3.1511, 3.1511], [4.72665, 4.72665, 4.72665], [3.1511, 3.1511, 6.3022], [4.72665, 4.72665, 7.87775], [3.1511, 3.1511, 9.4533], [4.72665, 4.72665, 11.02885], [3.1511, 6.3022, 0.0], [4.72665, 7.87775, 1.57555], [3.1511, 6.3022, 3.1511], [4.72665, 7.87775, 4.72665], [3.1511, 6.3022, 6.3022], [4.72665, 7.87775, 7.87775], [3.1511, 6.3022, 9.4533], [4.72665, 7.87775, 11.02885], [3.1511, 9.4533, 0.0], [4.72665, 11.02885, 1.57555], [3.1511, 9.4533, 3.1511], [4.72665, 11.02885, 4.72665], [3.1511, 9.4533, 6.3022], [4.72665, 11.02885, 7.87775], [3.1511, 9.4533, 9.4533], [4.72665, 11.02885, 11.02885], [6.3022, 0.0, 0.0], [7.87775, 1.57555, 1.57555], [6.3022, 0.0, 3.1511], [7.87775, 1.57555, 4.72665], [6.3022, 0.0, 6.3022], [7.87775, 1.57555, 7.87775], [6.3022, 0.0, 9.4533], [7.87775, 1.57555, 11.02885], [6.3022, 3.1511, 0.0], [7.87775, 4.72665, 1.57555], [6.3022, 3.1511, 3.1511], [7.87775, 4.72665, 4.72665], [6.3022, 3.1511, 6.3022], [7.87775, 4.72665, 7.87775], [6.3022, 3.1511, 9.4533], [7.87775, 4.72665, 11.02885], [6.3022, 6.3022, 0.0], [7.87775, 7.87775, 1.57555], [6.3022, 6.3022, 3.1511], [7.87775, 7.87775, 4.72665], [6.3022, 6.3022, 6.3022], [7.87775, 7.87775, 7.87775], [6.3022, 6.3022, 9.4533], [7.87775, 7.87775, 11.02885], [6.3022, 9.4533, 0.0], [7.87775, 11.02885, 1.57555], [6.3022, 9.4533, 3.1511], [7.87775, 11.02885, 4.72665], [6.3022, 9.4533, 6.3022], [7.87775, 11.02885, 7.87775], [6.3022, 9.4533, 9.4533], [7.87775, 11.02885, 11.02885], [9.4533, 0.0, 0.0], [11.02885, 1.57555, 1.57555], [9.4533, 0.0, 3.1511], [11.02885, 1.57555, 4.72665], [9.4533, 0.0, 6.3022], [11.02885, 1.57555, 7.87775], [9.4533, 0.0, 9.4533], [11.02885, 1.57555, 11.02885], [9.4533, 3.1511, 0.0], [11.02885, 4.72665, 1.57555], [9.4533, 3.1511, 3.1511], [11.02885, 4.72665, 4.72665], [9.4533, 3.1511, 6.3022], [11.02885, 4.72665, 7.87775], [9.4533, 3.1511, 9.4533], [11.02885, 4.72665, 11.02885], [9.4533, 6.3022, 0.0], [11.02885, 7.87775, 1.57555], [9.4533, 6.3022, 3.1511], [11.02885, 7.87775, 4.72665], [9.4533, 6.3022, 6.3022], [11.02885, 7.87775, 7.87775], [9.4533, 6.3022, 9.4533], [11.02885, 7.87775, 11.02885], [9.4533, 9.4533, 0.0], [11.02885, 11.02885, 1.57555], [9.4533, 9.4533, 3.1511], [11.02885, 11.02885, 4.72665], [9.4533, 9.4533, 6.3022], [11.02885, 11.02885, 7.87775], [9.4533, 9.4533, 9.4533], [11.02885, 11.02885, 11.02885]]}, "relaxed_by_dft_angstrom": {"symbols": ["Mo", "Mo", "Mo", "Mo", "Mo", "Mo", "Mo", "Mo", "Mo", "Mo", "Mo", "Mo", "Mo", "Mo", "Mo", "Mo", "Mo", "Mo", "Mo", "Mo", "Mo", "Mo", "Mo", "Mo", "Mo", "Mo", "Mo", "Mo", "Mo", "Mo", "Mo", "Mo", "Mo", "Mo", "Mo", "Mo", "Mo", "Mo", "Mo", "Mo", "Mo", "Mo", "Mo", "Mo", "Mo", "Mo", "Mo", "Mo", "Mo", "Mo", "Mo", "Mo", "Mo", "Mo", "Mo", "Mo", "Mo", "Mo", "Mo", "Mo", "Mo", "Mo", "Mo", "Mo", "Mo", "Mo", "Mo", "Mo", "Mo", "Mo", "Mo", "Mo", "Mo", "Mo", "Mo", "Mo", "Mo", "Mo", "Mo", "Mo", "Mo", "Mo", "Mo", "Mo", "Mo", "Mo", "Mo", "Mo", "Mo", "Mo", "Mo", "Mo", "Mo", "Mo", "Mo", "Mo", "Mo", "Mo", "Mo", "Mo", "Mo", "Mo", "Mo", "Mo", "Mo", "Mo", "Mo", "Mo", "Mo", "Mo", "Mo", "Mo", "Mo", "Mo", "Mo", "Mo", "Mo", "Mo", "Mo", "Mo", "Mo", "Mo", "Mo", "Mo", "Mo", "Mo", "Mo", "Mo"], "cell": [[12.6044, 0.0, 0.0], [0.0, 12.6044, 0.0], [0.0, 0.0, 12.6044]], "positions": [[0.0, 0.0, 0.0], [1.57555, 1.57555, 1.57555], [0.0, 0.0, 3.1511], [1.57555, 1.57555, 4.72665], [0.0, 0.0, 6.3022], [1.57555, 1.57555, 7.87775], [0.0, 0.0, 9.4533], [1.57555, 1.57555, 11.02885], [0.0, 3.1511, 0.0], [1.57555, 4.72665, 1.57555], [0.0, 3.1511, 3.1511], [1.57555, 4.72665, 4.72665], [0.0, 3.1511, 6.3022], [1.57555, 4.72665, 7.87775], [0.0, 3.1511, 9.4533], [1.57555, 4.72665, 11.02885], [0.0, 6.3022, 0.0], [1.57555, 7.87775, 1.57555], [0.0, 6.3022, 3.1511], [1.57555, 7.87775, 4.72665], [0.0, 6.3022, 6.3022], [1.57555, 7.87775, 7.87775], [0.0, 6.3022, 9.4533], [1.57555, 7.87775, 11.02885], [0.0, 9.4533, 0.0], [1.57555, 11.02885, 1.57555], [0.0, 9.4533, 3.1511], [1.57555, 11.02885, 4.72665], [0.0, 9.4533, 6.3022], [1.57555, 11.02885, 7.87775], [0.0, 9.4533, 9.4533], [1.57555, 11.02885, 11.02885], [3.1511, 0.0, 0.0], [4.72665, 1.57555, 1.57555], [3.1511, 0.0, 3.1511], [4.72665, 1.57555, 4.72665], [3.1511, 0.0, 6.3022], [4.72665, 1.57555, 7.87775], [3.1511, 0.0, 9.4533], [4.72665, 1.57555, 11.02885], [3.1511, 3.1511, 0.0], [4.72665, 4.72665, 1.57555], [3.1511, 3.1511, 3.1511], [4.72665, 4.72665, 4.72665], [3.1511, 3.1511, 6.3022], [4.72665, 4.72665, 7.87775], [3.1511, 3.1511, 9.4533], [4.72665, 4.72665, 11.02885], [3.1511, 6.3022, 0.0], [4.72665, 7.87775, 1.57555], [3.1511, 6.3022, 3.1511], [4.72665, 7.87775, 4.72665], [3.1511, 6.3022, 6.3022], [4.72665, 7.87775, 7.87775], [3.1511, 6.3022, 9.4533], [4.72665, 7.87775, 11.02885], [3.1511, 9.4533, 0.0], [4.72665, 11.02885, 1.57555], [3.1511, 9.4533, 3.1511], [4.72665, 11.02885, 4.72665], [3.1511, 9.4533, 6.3022], [4.72665, 11.02885, 7.87775], [3.1511, 9.4533, 9.4533], [4.72665, 11.02885, 11.02885], [6.3022, 0.0, 0.0], [7.87775, 1.57555, 1.57555], [6.3022, 0.0, 3.1511], [7.87775, 1.57555, 4.72665], [6.3022, 0.0, 6.3022], [7.87775, 1.57555, 7.87775], [6.3022, 0.0, 9.4533], [7.87775, 1.57555, 11.02885], [6.3022, 3.1511, 0.0], [7.87775, 4.72665, 1.57555], [6.3022, 3.1511, 3.1511], [7.87775, 4.72665, 4.72665], [6.3022, 3.1511, 6.3022], [7.87775, 4.72665, 7.87775], [6.3022, 3.1511, 9.4533], [7.87775, 4.72665, 11.02885], [6.3022, 6.3022, 0.0], [7.87775, 7.87775, 1.57555], [6.3022, 6.3022, 3.1511], [7.87775, 7.87775, 4.72665], [6.3022, 6.3022, 6.3022], [7.87775, 7.87775, 7.87775], [6.3022, 6.3022, 9.4533], [7.87775, 7.87775, 11.02885], [6.3022, 9.4533, 0.0], [7.87775, 11.02885, 1.57555], [6.3022, 9.4533, 3.1511], [7.87775, 11.02885, 4.72665], [6.3022, 9.4533, 6.3022], [7.87775, 11.02885, 7.87775], [6.3022, 9.4533, 9.4533], [7.87775, 11.02885, 11.02885], [9.4533, 0.0, 0.0], [11.02885, 1.57555, 1.57555], [9.4533, 0.0, 3.1511], [11.02885, 1.57555, 4.72665], [9.4533, 0.0, 6.3022], [11.02885, 1.57555, 7.87775], [9.4533, 0.0, 9.4533], [11.02885, 1.57555, 11.02885], [9.4533, 3.1511, 0.0], [11.02885, 4.72665, 1.57555], [9.4533, 3.1511, 3.1511], [11.02885, 4.72665, 4.72665], [9.4533, 3.1511, 6.3022], [11.02885, 4.72665, 7.87775], [9.4533, 3.1511, 9.4533], [11.02885, 4.72665, 11.02885], [9.4533, 6.3022, 0.0], [11.02885, 7.87775, 1.57555], [9.4533, 6.3022, 3.1511], [11.02885, 7.87775, 4.72665], [9.4533, 6.3022, 6.3022], [11.02885, 7.87775, 7.87775], [9.4533, 6.3022, 9.4533], [11.02885, 7.87775, 11.02885], [9.4533, 9.4533, 0.0], [11.02885, 11.02885, 1.57555], [9.4533, 9.4533, 3.1511], [11.02885, 11.02885, 4.72665], [9.4533, 9.4533, 6.3022], [11.02885, 11.02885, 7.87775], [9.4533, 9.4533, 9.4533], [11.02885, 11.02885, 11.02885]]}}, {"cell": "grain with one Cu", "site": "in place of one Mo, 14 neighbours at 2.75–3.10 Å and the next at 4.46", "energy_from_the_grain_eV": 0.0, "k_mesh": [6, 6, 6], "energy_eV": -637514.6784707375, "stress_GPa": [[0.4922, -0.0, -0.0], [-0.0, 0.4922, -0.0], [-0.0, -0.0, 0.4922]], "total_site_moment_bohr_magnetons": 0.0, "start_made_by": "relaxation in the learned potential PET-OMat", "start_angstrom": {"symbols": ["Cu", "Mo", "Mo", "Mo", "Mo", "Mo", "Mo", "Mo", "Mo", "Mo", "Mo", "Mo", "Mo", "Mo", "Mo", "Mo", "Mo", "Mo", "Mo", "Mo", "Mo", "Mo", "Mo", "Mo", "Mo", "Mo", "Mo", "Mo", "Mo", "Mo", "Mo", "Mo", "Mo", "Mo", "Mo", "Mo", "Mo", "Mo", "Mo", "Mo", "Mo", "Mo", "Mo", "Mo", "Mo", "Mo", "Mo", "Mo", "Mo", "Mo", "Mo", "Mo", "Mo", "Mo", "Mo", "Mo", "Mo", "Mo", "Mo", "Mo", "Mo", "Mo", "Mo", "Mo", "Mo", "Mo", "Mo", "Mo", "Mo", "Mo", "Mo", "Mo", "Mo", "Mo", "Mo", "Mo", "Mo", "Mo", "Mo", "Mo", "Mo", "Mo", "Mo", "Mo", "Mo", "Mo", "Mo", "Mo", "Mo", "Mo", "Mo", "Mo", "Mo", "Mo", "Mo", "Mo", "Mo", "Mo", "Mo", "Mo", "Mo", "Mo", "Mo", "Mo", "Mo", "Mo", "Mo", "Mo", "Mo", "Mo", "Mo", "Mo", "Mo", "Mo", "Mo", "Mo", "Mo", "Mo", "Mo", "Mo", "Mo", "Mo", "Mo", "Mo", "Mo", "Mo", "Mo", "Mo"], "cell": [[12.6044, 0.0, 0.0], [0.0, 12.6044, 0.0], [0.0, 0.0, 12.6044]], "positions": [[0.000457, 0.001355, 0.004553], [1.584336, 1.585234, 1.588431], [0.000457, 0.001355, 3.115934], [1.575061, 1.575959, 4.731405], [0.000457, 0.001355, 6.306753], [1.575061, 1.575959, 7.8821], [0.000457, 0.001355, 9.497572], [1.584336, 1.585234, 11.025074], [0.000457, 3.112736, 0.004553], [1.575061, 4.728208, 1.579156], [0.000457, 3.149532, 3.15273], [1.574529, 4.726443, 4.729641], [0.000457, 3.149898, 6.306753], [1.574529, 4.726443, 7.883865], [0.000457, 3.149532, 9.460776], [1.575061, 4.728208, 11.034349], [0.000457, 6.303555, 0.004553], [1.575061, 7.878903, 1.579156], [0.000457, 6.303555, 3.153096], [1.574529, 7.880667, 4.729641], [0.000457, 6.303555, 6.306753], [1.574529, 7.880667, 7.883865], [0.000457, 6.303555, 9.46041], [1.575061, 7.878903, 11.034349], [0.000457, 9.494374, 0.004553], [1.584336, 11.021877, 1.588431], [0.000457, 9.457578, 3.15273], [1.575061, 11.031152, 4.731405], [0.000457, 9.457212, 6.306753], [1.575061, 11.031152, 7.8821], [0.000457, 9.457578, 9.460776], [1.584336, 11.021877, 11.025074], [3.111838, 0.001355, 0.004553], [4.72731, 1.575959, 1.579156], [3.148634, 0.001355, 3.15273], [4.725545, 1.575427, 4.729641], [3.149, 0.001355, 6.306753], [4.725545, 1.575427, 7.883865], [3.148634, 0.001355, 9.460776], [4.72731, 1.575959, 11.034349], [3.148634, 3.149532, 0.004553], [4.725545, 4.726443, 1.578625], [3.15263, 3.153528, 3.156725], [4.727178, 4.728076, 4.731274], [3.149914, 3.150812, 6.306753], [4.727178, 4.728076, 7.882232], [3.15263, 3.153528, 9.45678], [4.725545, 4.726443, 11.034881], [3.149, 6.303555, 0.004553], [4.725545, 7.880667, 1.578625], [3.149914, 6.303555, 3.154009], [4.727178, 7.879034, 4.731274], [3.153247, 6.303555, 6.306753], [4.727178, 7.879034, 7.882232], [3.149914, 6.303555, 9.459496], [4.725545, 7.880667, 11.034881], [3.148634, 9.457578, 0.004553], [4.72731, 11.031152, 1.579156], [3.15263, 9.453583, 3.156725], [4.725545, 11.031683, 4.729641], [3.149914, 9.456299, 6.306753], [4.725545, 11.031683, 7.883865], [3.15263, 9.453583, 9.45678], [4.72731, 11.031152, 11.034349], [6.302657, 0.001355, 0.004553], [7.878005, 1.575959, 1.579156], [6.302657, 0.001355, 3.153096], [7.879769, 1.575427, 4.729641], [6.302657, 0.001355, 6.306753], [7.879769, 1.575427, 7.883865], [6.302657, 0.001355, 9.46041], [7.878005, 1.575959, 11.034349], [6.302657, 3.149898, 0.004553], [7.879769, 4.726443, 1.578625], [6.302657, 3.150812, 3.154009], [7.878136, 4.728076, 4.731274], [6.302657, 3.154145, 6.306753], [7.878136, 4.728076, 7.882232], [6.302657, 3.150812, 9.459496], [7.879769, 4.726443, 11.034881], [6.302657, 6.303555, 0.004553], [7.879769, 7.880667, 1.578625], [6.302657, 6.303555, 3.157343], [7.878136, 7.879034, 4.731274], [6.302657, 6.303555, 6.306753], [7.878136, 7.879034, 7.882232], [6.302657, 6.303555, 9.456163], [7.879769, 7.880667, 11.034881], [6.302657, 9.457212, 0.004553], [7.878005, 11.031152, 1.579156], [6.302657, 9.456299, 3.154009], [7.879769, 11.031683, 4.729641], [6.302657, 9.452965, 6.306753], [7.879769, 11.031683, 7.883865], [6.302657, 9.456299, 9.459496], [7.878005, 11.031152, 11.034349], [9.493476, 0.001355, 0.004553], [11.020979, 1.585234, 1.588431], [9.45668, 0.001355, 3.15273], [11.030254, 1.575959, 4.731405], [9.456314, 0.001355, 6.306753], [11.030254, 1.575959, 7.8821], [9.45668, 0.001355, 9.460776], [11.020979, 1.585234, 11.025074], [9.45668, 3.149532, 0.004553], [11.030254, 4.728208, 1.579156], [9.452685, 3.153528, 3.156725], [11.030785, 4.726443, 4.729641], [9.455401, 3.150812, 6.306753], [11.030785, 4.726443, 7.883865], [9.452685, 3.153528, 9.45678], [11.030254, 4.728208, 11.034349], [9.456314, 6.303555, 0.004553], [11.030254, 7.878903, 1.579156], [9.455401, 6.303555, 3.154009], [11.030785, 7.880667, 4.729641], [9.452067, 6.303555, 6.306753], [11.030785, 7.880667, 7.883865], [9.455401, 6.303555, 9.459496], [11.030254, 7.878903, 11.034349], [9.45668, 9.457578, 0.004553], [11.020979, 11.021877, 1.588431], [9.452685, 9.453583, 3.156725], [11.030254, 11.031152, 4.731405], [9.455401, 9.456299, 6.306753], [11.030254, 11.031152, 7.8821], [9.452685, 9.453583, 9.45678], [11.020979, 11.021877, 11.025074]]}, "relaxed_by_dft_angstrom": {"symbols": ["Cu", "Mo", "Mo", "Mo", "Mo", "Mo", "Mo", "Mo", "Mo", "Mo", "Mo", "Mo", "Mo", "Mo", "Mo", "Mo", "Mo", "Mo", "Mo", "Mo", "Mo", "Mo", "Mo", "Mo", "Mo", "Mo", "Mo", "Mo", "Mo", "Mo", "Mo", "Mo", "Mo", "Mo", "Mo", "Mo", "Mo", "Mo", "Mo", "Mo", "Mo", "Mo", "Mo", "Mo", "Mo", "Mo", "Mo", "Mo", "Mo", "Mo", "Mo", "Mo", "Mo", "Mo", "Mo", "Mo", "Mo", "Mo", "Mo", "Mo", "Mo", "Mo", "Mo", "Mo", "Mo", "Mo", "Mo", "Mo", "Mo", "Mo", "Mo", "Mo", "Mo", "Mo", "Mo", "Mo", "Mo", "Mo", "Mo", "Mo", "Mo", "Mo", "Mo", "Mo", "Mo", "Mo", "Mo", "Mo", "Mo", "Mo", "Mo", "Mo", "Mo", "Mo", "Mo", "Mo", "Mo", "Mo", "Mo", "Mo", "Mo", "Mo", "Mo", "Mo", "Mo", "Mo", "Mo", "Mo", "Mo", "Mo", "Mo", "Mo", "Mo", "Mo", "Mo", "Mo", "Mo", "Mo", "Mo", "Mo", "Mo", "Mo", "Mo", "Mo", "Mo", "Mo", "Mo", "Mo"], "cell": [[12.6044, 0.0, 0.0], [0.0, 12.6044, 0.0], [0.0, 0.0, 12.6044]], "positions": [[0.000457, 0.001355, 0.004553], [1.586834, 1.587732, 1.590929], [0.000457, 0.001355, 3.101906], [1.573954, 1.574852, 4.732497], [0.000457, 0.001355, 6.306753], [1.573954, 1.574852, 7.881008], [0.000457, 0.001355, 9.5116], [1.586834, 1.587732, 11.022576], [0.000457, 3.098708, 0.004553], [1.573954, 4.7293, 1.57805], [0.000457, 3.152991, 3.156188], [1.574986, 4.725761, 4.728958], [0.000457, 3.150704, 6.306753], [1.574986, 4.725761, 7.884547], [0.000457, 3.152991, 9.457317], [1.573954, 4.7293, 11.035456], [0.000457, 6.303555, 0.004553], [1.573954, 7.877811, 1.57805], [0.000457, 6.303555, 3.153902], [1.574986, 7.88135, 4.728958], [0.000457, 6.303555, 6.306753], [1.574986, 7.88135, 7.884547], [0.000457, 6.303555, 9.459604], [1.573954, 7.877811, 11.035456], [0.000457, 9.508402, 0.004553], [1.586834, 11.019379, 1.590929], [0.000457, 9.45412, 3.156188], [1.573954, 11.032258, 4.732497], [0.000457, 9.456406, 6.306753], [1.573954, 11.032258, 7.881008], [0.000457, 9.45412, 9.457317], [1.586834, 11.019379, 11.022576], [3.09781, 0.001355, 0.004553], [4.728402, 1.574852, 1.57805], [3.152093, 0.001355, 3.156188], [4.724863, 1.575884, 4.728958], [3.149806, 0.001355, 6.306753], [4.724863, 1.575884, 7.884547], [3.152093, 0.001355, 9.457317], [4.728402, 1.574852, 11.035456], [3.152093, 3.152991, 0.004553], [4.724863, 4.725761, 1.579082], [3.151726, 3.152624, 3.155822], [4.726973, 4.727871, 4.731069], [3.150301, 3.151199, 6.306753], [4.726973, 4.727871, 7.882437], [3.151726, 3.152624, 9.457684], [4.724863, 4.725761, 11.034424], [3.149806, 6.303555, 0.004553], [4.724863, 7.88135, 1.579082], [3.150301, 6.303555, 3.154397], [4.726973, 7.879239, 4.731069], [3.156618, 6.303555, 6.306753], [4.726973, 7.879239, 7.882437], [3.150301, 6.303555, 9.459109], [4.724863, 7.88135, 11.034424], [3.152093, 9.45412, 0.004553], [4.728402, 11.032258, 1.57805], [3.151726, 9.454486, 3.155822], [4.724863, 11.031226, 4.728958], [3.150301, 9.455911, 6.306753], [4.724863, 11.031226, 7.884547], [3.151726, 9.454486, 9.457684], [4.728402, 11.032258, 11.035456], [6.302657, 0.001355, 0.004553], [7.876913, 1.574852, 1.57805], [6.302657, 0.001355, 3.153902], [7.880452, 1.575884, 4.728958], [6.302657, 0.001355, 6.306753], [7.880452, 1.575884, 7.884547], [6.302657, 0.001355, 9.459604], [7.876913, 1.574852, 11.035456], [6.302657, 3.150704, 0.004553], [7.880452, 4.725761, 1.579082], [6.302657, 3.151199, 3.154397], [7.878341, 4.727871, 4.731069], [6.302657, 3.157516, 6.306753], [7.878341, 4.727871, 7.882437], [6.302657, 3.151199, 9.459109], [7.880452, 4.725761, 11.034424], [6.302657, 6.303555, 0.004553], [7.880452, 7.88135, 1.579082], [6.302657, 6.303555, 3.160713], [7.878341, 7.879239, 4.731069], [6.302657, 6.303555, 6.306753], [7.878341, 7.879239, 7.882437], [6.302657, 6.303555, 9.452792], [7.880452, 7.88135, 11.034424], [6.302657, 9.456406, 0.004553], [7.876913, 11.032258, 1.57805], [6.302657, 9.455911, 3.154397], [7.880452, 11.031226, 4.728958], [6.302657, 9.449595, 6.306753], [7.880452, 11.031226, 7.884547], [6.302657, 9.455911, 9.459109], [7.876913, 11.032258, 11.035456], [9.507504, 0.001355, 0.004553], [11.018481, 1.587732, 1.590929], [9.453222, 0.001355, 3.156188], [11.03136, 1.574852, 4.732497], [9.455508, 0.001355, 6.306753], [11.03136, 1.574852, 7.881008], [9.453222, 0.001355, 9.457317], [11.018481, 1.587732, 11.022576], [9.453222, 3.152991, 0.004553], [11.03136, 4.7293, 1.57805], [9.453588, 3.152624, 3.155822], [11.030328, 4.725761, 4.728958], [9.455013, 3.151199, 6.306753], [11.030328, 4.725761, 7.884547], [9.453588, 3.152624, 9.457684], [11.03136, 4.7293, 11.035456], [9.455508, 6.303555, 0.004553], [11.03136, 7.877811, 1.57805], [9.455013, 6.303555, 3.154397], [11.030328, 7.88135, 4.728958], [9.448697, 6.303555, 6.306753], [11.030328, 7.88135, 7.884547], [9.455013, 6.303555, 9.459109], [11.03136, 7.877811, 11.035456], [9.453222, 9.45412, 0.004553], [11.018481, 11.019379, 1.590929], [9.453588, 9.454486, 3.155822], [11.03136, 11.032258, 4.732497], [9.455013, 9.455911, 6.306753], [11.03136, 11.032258, 7.881008], [9.453588, 9.454486, 9.457684], [11.018481, 11.019379, 11.022576]]}}, {"cell": "clean Σ3(111) tilt boundary", "k_mesh": [5, 5, 2], "energy_eV": -476871.49597638065, "stress_GPa": [[2.1327, -0.0106, -0.0031], [-0.0106, 2.119, -0.0477], [-0.0031, -0.0477, 0.9486]], "total_site_moment_bohr_magnetons": 0.0, "start_made_by": "relaxation in the learned potential PET-OMat", "start_angstrom": {"symbols": ["Mo", "Mo", "Mo", "Mo", "Mo", "Mo", "Mo", "Mo", "Mo", "Mo", "Mo", "Mo", "Mo", "Mo", "Mo", "Mo", "Mo", "Mo", "Mo", "Mo", "Mo", "Mo", "Mo", "Mo", "Mo", "Mo", "Mo", "Mo", "Mo", "Mo", "Mo", "Mo", "Mo", "Mo", "Mo", "Mo", "Mo", "Mo", "Mo", "Mo", "Mo", "Mo", "Mo", "Mo", "Mo", "Mo", "Mo", "Mo", "Mo", "Mo", "Mo", "Mo", "Mo", "Mo", "Mo", "Mo", "Mo", "Mo", "Mo", "Mo", "Mo", "Mo", "Mo", "Mo", "Mo", "Mo", "Mo", "Mo", "Mo", "Mo", "Mo", "Mo", "Mo", "Mo", "Mo", "Mo", "Mo", "Mo", "Mo", "Mo", "Mo", "Mo", "Mo", "Mo", "Mo", "Mo", "Mo", "Mo", "Mo", "Mo", "Mo", "Mo", "Mo", "Mo", "Mo", "Mo"], "cell": [[8.912657, 0.0, 0.0], [4.456328, 7.718587, 0.0], [-1.931076, 0.771859, 22.430559]], "positions": [[-0.902626, 1.562331, 17.290466], [1.399694, 2.72393, 18.512611], [3.628939, 4.012371, 19.229863], [-0.82497, 1.433999, 20.139424], [1.400977, 2.724007, 21.103054], [3.631038, 4.007791, 21.969558], [1.105023, 0.664023, 0.485486], [3.335085, 1.947806, 1.35199], [5.561031, 3.237814, 2.315621], [1.107122, 0.659443, 3.225182], [3.336367, 1.947883, 3.942433], [5.638687, 3.109482, 5.164578], [1.254547, 2.976905, 16.066221], [5.712955, 8.122096, 15.34456], [3.481143, 1.694458, 14.435229], [1.254851, 2.977047, 13.47698], [5.709964, 8.125701, 12.613772], [3.482292, 1.692371, 11.679407], [1.25377, 2.979443, 10.775637], [1.254262, 0.405406, 9.841272], [3.48121, 1.694767, 8.978065], [1.254918, 2.977355, 8.019815], [1.25127, 0.409011, 7.110484], [3.481514, 1.694908, 6.388823], [1.325538, 5.421625, 17.290466], [3.627858, 6.583223, 18.512611], [5.857103, 7.871664, 19.229863], [1.403195, 5.293293, 20.139424], [3.629141, 6.5833, 21.103054], [5.859202, 7.867084, 21.969558], [3.333187, 4.523316, 0.485486], [5.563249, 5.8071, 1.35199], [7.789195, 7.097108, 2.315621], [3.335286, 4.518736, 3.225182], [5.564531, 5.807177, 3.942433], [7.866851, 6.968776, 5.164578], [3.482712, 6.836199, 16.066221], [3.484791, 4.262803, 15.34456], [5.709307, 5.553752, 14.435229], [3.483015, 6.83634, 13.47698], [3.4818, 4.266408, 12.613772], [5.710456, 5.551664, 11.679407], [3.481934, 6.838736, 10.775637], [3.482426, 4.264699, 9.841272], [5.709375, 5.55406, 8.978065], [3.483082, 6.836649, 8.019815], [3.479435, 4.268304, 7.110484], [5.709678, 5.554202, 6.388823], [3.553702, 1.562331, 17.290466], [5.856023, 2.72393, 18.512611], [8.085267, 4.012371, 19.229863], [3.631359, 1.433999, 20.139424], [5.857305, 2.724007, 21.103054], [8.087367, 4.007791, 21.969558], [5.561351, 0.664023, 0.485486], [7.791413, 1.947806, 1.35199], [10.017359, 3.237814, 2.315621], [5.56345, 0.659443, 3.225182], [7.792695, 1.947883, 3.942433], [10.095016, 3.109482, 5.164578], [5.710876, 2.976905, 16.066221], [10.169283, 8.122096, 15.34456], [7.937472, 1.694458, 14.435229], [5.711179, 2.977047, 13.47698], [10.166292, 8.125701, 12.613772], [7.93862, 1.692371, 11.679407], [5.710098, 2.979443, 10.775637], [5.71059, 0.405406, 9.841272], [7.937539, 1.694767, 8.978065], [5.711246, 2.977355, 8.019815], [5.707599, 0.409011, 7.110484], [7.937842, 1.694908, 6.388823], [5.781867, 5.421625, 17.290466], [8.084187, 6.583223, 18.512611], [10.313432, 7.871664, 19.229863], [5.859523, 5.293293, 20.139424], [8.085469, 6.5833, 21.103054], [10.315531, 7.867084, 21.969558], [7.789516, 4.523316, 0.485486], [10.019577, 5.8071, 1.35199], [12.245523, 7.097108, 2.315621], [7.791615, 4.518736, 3.225182], [10.020859, 5.807177, 3.942433], [12.32318, 6.968776, 5.164578], [7.93904, 6.836199, 16.066221], [7.941119, 4.262803, 15.34456], [10.165636, 5.553752, 14.435229], [7.939343, 6.83634, 13.47698], [7.938128, 4.266408, 12.613772], [10.166784, 5.551664, 11.679407], [7.938262, 6.838736, 10.775637], [7.938754, 4.264699, 9.841272], [10.165703, 5.55406, 8.978065], [7.93941, 6.836649, 8.019815], [7.935763, 4.268304, 7.110484], [10.166006, 5.554202, 6.388823]]}, "relaxed_by_dft_angstrom": {"symbols": ["Mo", "Mo", "Mo", "Mo", "Mo", "Mo", "Mo", "Mo", "Mo", "Mo", "Mo", "Mo", "Mo", "Mo", "Mo", "Mo", "Mo", "Mo", "Mo", "Mo", "Mo", "Mo", "Mo", "Mo", "Mo", "Mo", "Mo", "Mo", "Mo", "Mo", "Mo", "Mo", "Mo", "Mo", "Mo", "Mo", "Mo", "Mo", "Mo", "Mo", "Mo", "Mo", "Mo", "Mo", "Mo", "Mo", "Mo", "Mo", "Mo", "Mo", "Mo", "Mo", "Mo", "Mo", "Mo", "Mo", "Mo", "Mo", "Mo", "Mo", "Mo", "Mo", "Mo", "Mo", "Mo", "Mo", "Mo", "Mo", "Mo", "Mo", "Mo", "Mo", "Mo", "Mo", "Mo", "Mo", "Mo", "Mo", "Mo", "Mo", "Mo", "Mo", "Mo", "Mo", "Mo", "Mo", "Mo", "Mo", "Mo", "Mo", "Mo", "Mo", "Mo", "Mo", "Mo", "Mo"], "cell": [[8.912657, 0.0, 0.0], [4.456328, 7.718587, 0.0], [-1.931076, 0.771859, 22.430559]], "positions": [[-0.900266, 1.562659, 17.299248], [1.403379, 2.722577, 18.505559], [3.626514, 4.017454, 19.21225], [-0.82319, 1.432791, 20.157596], [1.39836, 2.728034, 21.085466], [3.630454, 4.008203, 21.99138], [1.105607, 0.66361, 0.463664], [3.337702, 1.943779, 1.369579], [5.559251, 3.239023, 2.297448], [1.109548, 0.654359, 3.242795], [3.332682, 1.949237, 3.949485], [5.636327, 3.109155, 5.155797], [1.253321, 2.978602, 16.075356], [5.714002, 8.118224, 15.353528], [3.479322, 1.69687, 14.428457], [1.25583, 2.973703, 13.498294], [5.709014, 8.126909, 12.601157], [3.481327, 1.693572, 11.690782], [1.254734, 2.978241, 10.764262], [1.255211, 0.404198, 9.853887], [3.480231, 1.69811, 8.95675], [1.256739, 2.974943, 8.026587], [1.250223, 0.412883, 7.101516], [3.48274, 1.693211, 6.379689], [1.327898, 5.421952, 17.299248], [3.631543, 6.58187, 18.505559], [5.854678, 7.876748, 19.21225], [1.404974, 5.292084, 20.157596], [3.626524, 6.587328, 21.085466], [5.858618, 7.867497, 21.99138], [3.333771, 4.522904, 0.463664], [5.565866, 5.803073, 1.369579], [7.787415, 7.098316, 2.297448], [3.337712, 4.513653, 3.242795], [5.560846, 5.80853, 3.949485], [7.864491, 6.968448, 5.155797], [3.481485, 6.837896, 16.075356], [3.485838, 4.258931, 15.353528], [5.707486, 5.556164, 14.428457], [3.483994, 6.832996, 13.498294], [3.48085, 4.267615, 12.601157], [5.709491, 5.552866, 11.690782], [3.482898, 6.837535, 10.764262], [3.483375, 4.263492, 9.853887], [5.708395, 5.557404, 8.95675], [3.484903, 6.834237, 8.026587], [3.478387, 4.272176, 7.101516], [5.710904, 5.552505, 6.379689], [3.556062, 1.562659, 17.299248], [5.859707, 2.722577, 18.505559], [8.082842, 4.017454, 19.21225], [3.633139, 1.432791, 20.157596], [5.854688, 2.728034, 21.085466], [8.086783, 4.008203, 21.99138], [5.561936, 0.66361, 0.463664], [7.79403, 1.943779, 1.369579], [10.01558, 3.239023, 2.297448], [5.565876, 0.654359, 3.242795], [7.789011, 1.949237, 3.949485], [10.092656, 3.109155, 5.155797], [5.70965, 2.978602, 16.075356], [10.17033, 8.118224, 15.353528], [7.935651, 1.69687, 14.428457], [5.712159, 2.973703, 13.498294], [10.165342, 8.126909, 12.601157], [7.937656, 1.693572, 11.690782], [5.711063, 2.978241, 10.764262], [5.71154, 0.404198, 9.853887], [7.936559, 1.69811, 8.95675], [5.713068, 2.974943, 8.026587], [5.706552, 0.412883, 7.101516], [7.939069, 1.693211, 6.379689], [5.784226, 5.421952, 17.299248], [8.087871, 6.58187, 18.505559], [10.311006, 7.876748, 19.21225], [5.861303, 5.292084, 20.157596], [8.082852, 6.587328, 21.085466], [10.314947, 7.867497, 21.99138], [7.7901, 4.522904, 0.463664], [10.022194, 5.803073, 1.369579], [12.243744, 7.098316, 2.297448], [7.79404, 4.513653, 3.242795], [10.017175, 5.80853, 3.949485], [12.32082, 6.968448, 5.155797], [7.937814, 6.837896, 16.075356], [7.942166, 4.258931, 15.353528], [10.163815, 5.556164, 14.428457], [7.940323, 6.832996, 13.498294], [7.937178, 4.267615, 12.601157], [10.16582, 5.552866, 11.690782], [7.939227, 6.837535, 10.764262], [7.939704, 4.263492, 9.853887], [10.164723, 5.557404, 8.95675], [7.941232, 6.834237, 8.026587], [7.934716, 4.272176, 7.101516], [10.167233, 5.552505, 6.379689]]}}, {"cell": "Σ3(111) tilt boundary with one Cu", "site": "in place of one Mo, 0.2 Å from site 1, with like sites only 2.45 Å apart, 11 neighbours at 2.44–3.02 Å and the next at 4.04", "energy_from_the_grain_eV": -1.083, "k_mesh": [5, 5, 2], "energy_eV": -478535.0941826161, "stress_GPa": [[2.9636, -0.002, 0.0023], [-0.002, 2.9297, -0.0262], [0.0023, -0.0262, 2.0347]], "total_site_moment_bohr_magnetons": 0.0, "start_made_by": "relaxation in the learned potential PET-OMat", "start_angstrom": {"symbols": ["Mo", "Mo", "Mo", "Mo", "Mo", "Mo", "Mo", "Mo", "Mo", "Mo", "Mo", "Mo", "Mo", "Mo", "Mo", "Mo", "Mo", "Mo", "Mo", "Mo", "Mo", "Mo", "Mo", "Mo", "Mo", "Mo", "Mo", "Mo", "Mo", "Mo", "Mo", "Mo", "Mo", "Mo", "Mo", "Mo", "Mo", "Mo", "Mo", "Mo", "Mo", "Mo", "Mo", "Mo", "Mo", "Mo", "Mo", "Mo", "Mo", "Mo", "Mo", "Mo", "Mo", "Mo", "Mo", "Mo", "Mo", "Mo", "Mo", "Mo", "Mo", "Mo", "Mo", "Mo", "Mo", "Mo", "Mo", "Mo", "Mo", "Mo", "Mo", "Mo", "Mo", "Mo", "Mo", "Mo", "Mo", "Mo", "Mo", "Mo", "Mo", "Mo", "Cu", "Mo", "Mo", "Mo", "Mo", "Mo", "Mo", "Mo", "Mo", "Mo", "Mo", "Mo", "Mo", "Mo"], "cell": [[8.912657, 0.0, 0.0], [4.456328, 7.718587, 0.0], [-1.931076, 0.771859, 22.430559]], "positions": [[-0.898225, 1.565152, 17.309259], [1.415967, 2.725097, 18.519076], [3.639428, 4.018581, 19.229678], [-0.809759, 1.43277, 20.174842], [1.408011, 2.724957, 21.109275], [3.645441, 4.006454, 22.016042], [1.121057, 0.659597, 0.516699], [3.352947, 1.94155, 1.395342], [5.575936, 3.237857, 2.302962], [1.124599, 0.651004, 3.268314], [3.35893, 1.955862, 3.956247], [5.636811, 3.108948, 5.187666], [1.245449, 2.984246, 16.083621], [5.705626, 8.124955, 15.353497], [3.470897, 1.704117, 14.428052], [1.247005, 2.98215, 13.496617], [5.699104, 8.135023, 12.597148], [3.471167, 1.702712, 11.685623], [1.244676, 2.992492, 10.752375], [1.242818, 0.416216, 9.844736], [3.470521, 1.713379, 8.948591], [1.245617, 3.004657, 8.002652], [1.237008, 0.425915, 7.110322], [3.469209, 1.686648, 6.377956], [1.330479, 5.424399, 17.30618], [3.643635, 6.583472, 18.519104], [5.867344, 7.878121, 19.230938], [1.419232, 5.291697, 20.176702], [3.640096, 6.591479, 21.108756], [5.869662, 7.868313, 22.012582], [3.350499, 4.519964, 0.485864], [5.581524, 5.800884, 1.395283], [7.850614, 7.067651, 2.356337], [3.360503, 4.512199, 3.298371], [5.573263, 5.800708, 3.957711], [7.883462, 6.954439, 5.186833], [3.473539, 6.843527, 16.083454], [3.478555, 4.264912, 15.356447], [5.698602, 5.562083, 14.427987], [3.474253, 6.839504, 13.497069], [3.470554, 4.275858, 12.595208], [5.698917, 5.560996, 11.684951], [3.469318, 6.843838, 10.752723], [3.468112, 4.275024, 9.840909], [5.695954, 5.561512, 8.947157], [3.461643, 6.834709, 8.010375], [3.430179, 4.301726, 7.054233], [5.705316, 5.568377, 6.380886], [3.557947, 1.566199, 17.306713], [5.871066, 2.725147, 18.520106], [8.095354, 4.018461, 19.229982], [3.646319, 1.434249, 20.177985], [5.87174, 2.725123, 21.110484], [8.100621, 4.000432, 22.011629], [5.576173, 0.660887, 0.492741], [7.807733, 1.943641, 1.398374], [10.029773, 3.280617, 2.347004], [5.575146, 0.647422, 3.309139], [7.787201, 1.955886, 3.958796], [10.094998, 3.095757, 5.164363], [5.70191, 2.984293, 16.084794], [10.163619, 8.124855, 15.355602], [7.926594, 1.703792, 14.428886], [5.702949, 2.981395, 13.497967], [10.156058, 8.133794, 12.596316], [7.927385, 1.702288, 11.686821], [5.699901, 2.987978, 10.758911], [5.701136, 0.41037, 9.848367], [7.923695, 1.711803, 8.950956], [5.70032, 2.98726, 8.017643], [5.696939, 0.405588, 7.095067], [7.930547, 1.69191, 6.379147], [5.785609, 5.424664, 17.306305], [8.099725, 6.584061, 18.510226], [10.323654, 7.878245, 19.230737], [5.873756, 5.291651, 20.17806], [8.096259, 6.586607, 21.086965], [10.332931, 7.869303, 22.012506], [7.804697, 4.521439, 0.490301], [10.038305, 5.796224, 1.322639], [12.213706, 7.07005, 2.352601], [7.806138, 4.523316, 3.31527], [10.042756, 5.8008, 3.814521], [12.314995, 6.95943, 5.173143], [7.930295, 6.843672, 16.077591], [7.934886, 4.264297, 15.355945], [10.155397, 5.562331, 14.426728], [7.931904, 6.839814, 13.494514], [7.928478, 4.275585, 12.595487], [10.156038, 5.56095, 11.680244], [7.930829, 6.844916, 10.753211], [7.932616, 4.274174, 9.844386], [10.151928, 5.568281, 8.915348], [7.937354, 6.837971, 8.017639], [7.952451, 4.295037, 7.069551], [10.141885, 5.589485, 6.226519]]}, "relaxed_by_dft_angstrom": {"symbols": ["Mo", "Mo", "Mo", "Mo", "Mo", "Mo", "Mo", "Mo", "Mo", "Mo", "Mo", "Mo", "Mo", "Mo", "Mo", "Mo", "Mo", "Mo", "Mo", "Mo", "Mo", "Mo", "Mo", "Mo", "Mo", "Mo", "Mo", "Mo", "Mo", "Mo", "Mo", "Mo", "Mo", "Mo", "Mo", "Mo", "Mo", "Mo", "Mo", "Mo", "Mo", "Mo", "Mo", "Mo", "Mo", "Mo", "Mo", "Mo", "Mo", "Mo", "Mo", "Mo", "Mo", "Mo", "Mo", "Mo", "Mo", "Mo", "Mo", "Mo", "Mo", "Mo", "Mo", "Mo", "Mo", "Mo", "Mo", "Mo", "Mo", "Mo", "Mo", "Mo", "Mo", "Mo", "Mo", "Mo", "Mo", "Mo", "Mo", "Mo", "Mo", "Mo", "Cu", "Mo", "Mo", "Mo", "Mo", "Mo", "Mo", "Mo", "Mo", "Mo", "Mo", "Mo", "Mo", "Mo"], "cell": [[8.912657, 0.0, 0.0], [4.456328, 7.718587, 0.0], [-1.931076, 0.771859, 22.430559]], "positions": [[-0.899993, 1.56816, 17.299233], [1.411607, 2.731331, 18.52426], [3.635, 4.024626, 19.237087], [-0.814906, 1.442121, 20.176781], [1.403486, 2.737857, 21.11234], [3.638993, 4.017228, 22.024901], [1.11537, 0.669451, 0.523013], [3.340055, 1.945693, 1.403459], [5.568279, 3.250066, 2.307755], [1.112896, 0.666254, 3.312509], [3.347926, 1.978176, 3.955273], [5.635256, 3.114927, 5.197061], [1.247831, 2.976274, 16.086581], [5.709956, 8.117988, 15.347622], [3.473573, 1.698722, 14.423947], [1.251336, 2.975413, 13.494306], [5.702285, 8.128302, 12.596465], [3.476729, 1.693377, 11.681135], [1.248143, 2.983594, 10.751953], [1.246972, 0.407316, 9.842074], [3.47306, 1.703167, 8.944939], [1.254811, 2.990068, 7.987363], [1.243401, 0.412999, 7.105263], [3.481381, 1.655277, 6.365384], [1.329676, 5.425329, 17.302112], [3.639503, 6.591836, 18.523071], [5.861684, 7.885889, 19.241307], [1.414931, 5.300053, 20.175886], [3.633267, 6.597831, 21.110051], [5.860017, 7.87968, 22.010027], [3.338254, 4.53744, 0.487183], [5.576611, 5.822693, 1.402891], [7.844482, 7.083864, 2.37215], [3.351165, 4.527952, 3.300966], [5.562396, 5.812564, 3.956821], [7.906271, 6.942993, 5.200495], [3.477542, 6.838847, 16.084966], [3.481238, 4.258744, 15.354579], [5.700864, 5.555361, 14.423217], [3.479075, 6.832465, 13.494804], [3.475397, 4.268668, 12.593688], [5.704096, 5.552516, 11.679822], [3.473913, 6.837911, 10.752453], [3.47054, 4.264388, 9.839596], [5.700918, 5.554089, 8.943772], [3.471269, 6.818931, 8.001678], [3.445945, 4.282046, 7.041972], [5.722321, 5.559226, 6.370066], [3.558376, 1.565632, 17.30501], [5.866287, 2.732283, 18.524995], [8.08989, 4.023809, 19.239023], [3.64148, 1.441802, 20.176803], [5.865014, 2.736585, 21.113714], [8.096154, 4.009389, 22.013178], [5.567813, 0.667374, 0.486981], [7.80499, 1.950608, 1.40447], [10.02042, 3.294746, 2.350173], [5.562853, 0.663987, 3.344531], [7.781741, 1.975349, 3.95295], [10.097214, 3.118539, 5.166145], [5.706149, 2.977308, 16.085536], [10.166196, 8.11855, 15.347979], [7.930888, 1.697248, 14.425296], [5.705925, 2.975968, 13.495522], [10.159398, 8.129327, 12.596558], [7.930528, 1.693981, 11.682793], [5.704114, 2.980272, 10.751003], [5.707601, 0.39763, 9.8446], [7.932493, 1.701161, 8.948396], [5.706723, 2.973159, 8.014524], [5.706819, 0.393265, 7.101376], [7.939506, 1.668709, 6.365678], [5.786719, 5.425391, 17.305088], [8.09549, 6.590736, 18.509603], [10.320022, 7.886782, 19.239117], [5.868626, 5.300428, 20.177164], [8.091023, 6.595601, 21.090256], [10.331203, 7.879174, 22.011924], [7.801012, 4.539289, 0.486667], [10.02586, 5.817059, 1.312552], [12.204763, 7.088993, 2.360626], [7.796938, 4.540697, 3.330838], [10.044964, 5.806475, 3.783836], [12.298169, 6.94982, 5.180212], [7.93367, 6.83745, 16.073464], [7.938111, 4.258058, 15.350465], [10.160286, 5.554696, 14.423277], [7.934825, 6.832981, 13.491618], [7.93005, 4.268336, 12.595156], [10.159936, 5.554013, 11.675816], [7.93441, 6.837969, 10.753655], [7.941717, 4.262885, 9.841708], [10.159666, 5.554846, 8.924313], [7.944129, 6.823552, 8.015163], [7.955889, 4.276286, 7.067151], [10.146339, 5.579282, 6.209705]]}}, {"cell": "Σ3(111) tilt boundary with one Cu", "site": "interstitial, 11 neighbours at 2.30–2.90 Å and the next at 3.86", "energy_from_the_grain_eV": -0.946, "k_mesh": [5, 5, 2], "energy_eV": -483502.445744933, "stress_GPa": [[1.1697, 0.0039, 0.1651], [0.0039, 1.1675, -0.3343], [0.1651, -0.3343, -1.997]], "total_site_moment_bohr_magnetons": 0.0, "start_made_by": "relaxation in the learned potential PET-OMat", "start_angstrom": {"symbols": ["Mo", "Mo", "Mo", "Mo", "Mo", "Mo", "Mo", "Mo", "Mo", "Mo", "Mo", "Mo", "Mo", "Mo", "Mo", "Mo", "Mo", "Mo", "Mo", "Mo", "Mo", "Mo", "Mo", "Mo", "Mo", "Mo", "Mo", "Mo", "Mo", "Mo", "Mo", "Mo", "Mo", "Mo", "Mo", "Mo", "Mo", "Mo", "Mo", "Mo", "Mo", "Mo", "Mo", "Mo", "Mo", "Mo", "Mo", "Mo", "Mo", "Mo", "Mo", "Mo", "Mo", "Mo", "Mo", "Mo", "Mo", "Mo", "Mo", "Mo", "Mo", "Mo", "Mo", "Mo", "Mo", "Mo", "Mo", "Mo", "Mo", "Mo", "Mo", "Mo", "Mo", "Mo", "Mo", "Mo", "Mo", "Mo", "Mo", "Mo", "Mo", "Mo", "Mo", "Mo", "Mo", "Mo", "Mo", "Mo", "Mo", "Mo", "Mo", "Mo", "Mo", "Mo", "Mo", "Mo", "Cu"], "cell": [[8.912657, 0.0, 0.0], [4.456328, 7.718587, 0.0], [-1.931076, 0.771859, 22.430559]], "positions": [[-0.908902, 1.562508, 17.304021], [1.389371, 2.78102, 18.529205], [3.594326, 4.05393, 19.603016], [-0.865376, 1.484809, 20.176749], [1.334356, 2.75584, 21.139784], [3.592894, 4.049395, 22.139197], [1.068967, 0.70405, 0.508599], [3.291492, 1.976804, 1.411259], [5.524023, 3.276306, 2.353133], [1.07551, 0.688714, 3.281741], [3.294782, 1.98296, 3.973323], [5.628533, 3.109529, 5.168159], [1.297481, 2.948271, 16.060051], [5.732775, 8.075262, 15.343974], [3.500288, 1.629864, 14.366042], [1.251972, 2.918479, 13.452952], [5.726229, 8.088882, 12.573977], [3.50097, 1.644957, 11.651906], [1.265831, 2.935974, 10.728984], [1.274509, 0.368211, 9.830711], [3.497555, 1.661606, 8.937507], [1.272607, 2.941117, 8.009171], [1.265853, 0.38355, 7.084477], [3.500166, 1.663113, 6.3795], [1.261458, 5.461614, 17.282245], [3.592862, 6.614261, 18.55038], [5.809544, 7.925932, 19.240881], [1.345274, 5.347385, 20.232604], [3.588698, 6.659219, 21.144368], [5.816233, 7.912173, 22.030099], [3.289965, 4.566603, 0.514178], [5.529942, 5.853201, 1.41225], [7.75296, 7.135205, 2.331336], [3.30167, 4.54897, 3.283166], [5.527263, 5.848592, 3.973406], [7.857083, 6.969266, 5.16821], [3.503792, 6.759729, 16.080435], [3.503482, 4.226383, 14.980966], [5.748329, 5.526609, 14.361603], [3.504868, 6.823531, 13.457053], [3.501155, 4.227616, 12.468277], [5.737424, 5.519769, 11.651685], [3.502403, 6.81005, 10.730504], [3.501984, 4.228381, 9.81385], [5.728143, 5.525584, 8.937282], [3.502642, 6.803585, 8.009213], [3.493331, 4.243395, 7.083853], [5.728862, 5.523152, 6.379375], [3.553381, 1.48986, 17.328886], [5.79075, 2.784984, 18.511511], [8.043239, 4.059536, 19.2312], [3.59498, 1.45428, 20.239328], [5.845312, 2.754556, 21.135901], [8.049304, 4.045882, 22.028348], [5.525514, 0.695415, 0.514282], [7.768405, 1.97681, 1.409623], [9.979978, 3.277505, 2.330431], [5.53209, 0.686449, 3.28234], [7.75949, 1.98301, 3.972691], [10.083829, 3.110863, 5.167179], [5.719245, 2.94271, 16.041554], [10.196822, 8.075646, 15.338821], [7.961728, 1.646601, 14.420266], [5.756971, 2.918571, 13.449252], [10.190703, 8.089284, 12.572948], [7.957958, 1.654112, 11.655948], [5.738535, 2.936078, 10.727375], [5.72989, 0.36787, 9.830538], [7.954638, 1.663796, 8.938625], [5.732784, 2.940966, 8.009859], [5.722112, 0.383373, 7.08567], [7.955657, 1.663891, 6.378838], [5.830687, 5.4529, 17.303452], [8.045225, 6.633639, 18.524215], [10.275718, 7.926024, 19.238013], [5.843451, 5.346816, 20.235731], [8.045051, 6.629573, 21.113236], [10.281609, 7.911687, 22.029611], [7.761013, 4.566746, 0.514432], [9.986417, 5.841566, 1.400627], [12.207196, 7.135399, 2.330933], [7.762552, 4.549006, 3.282962], [9.983898, 5.844086, 3.968486], [12.31171, 6.969957, 5.167394], [7.962695, 6.786036, 16.067429], [7.964271, 4.207858, 15.334286], [10.167039, 5.52512, 14.358945], [7.961024, 6.792031, 13.480402], [7.957967, 4.220516, 12.572266], [10.177741, 5.519433, 11.651652], [7.958635, 6.800094, 10.740431], [7.95877, 4.228528, 9.830171], [10.180392, 5.525219, 8.936552], [7.958897, 6.801462, 8.013407], [7.950649, 4.2429, 7.085563], [10.182917, 5.524251, 6.377089], [3.538862, 4.129701, 17.296191]]}, "relaxed_by_dft_angstrom": {"symbols": ["Mo", "Mo", "Mo", "Mo", "Mo", "Mo", "Mo", "Mo", "Mo", "Mo", "Mo", "Mo", "Mo", "Mo", "Mo", "Mo", "Mo", "Mo", "Mo", "Mo", "Mo", "Mo", "Mo", "Mo", "Mo", "Mo", "Mo", "Mo", "Mo", "Mo", "Mo", "Mo", "Mo", "Mo", "Mo", "Mo", "Mo", "Mo", "Mo", "Mo", "Mo", "Mo", "Mo", "Mo", "Mo", "Mo", "Mo", "Mo", "Mo", "Mo", "Mo", "Mo", "Mo", "Mo", "Mo", "Mo", "Mo", "Mo", "Mo", "Mo", "Mo", "Mo", "Mo", "Mo", "Mo", "Mo", "Mo", "Mo", "Mo", "Mo", "Mo", "Mo", "Mo", "Mo", "Mo", "Mo", "Mo", "Mo", "Mo", "Mo", "Mo", "Mo", "Mo", "Mo", "Mo", "Mo", "Mo", "Mo", "Mo", "Mo", "Mo", "Mo", "Mo", "Mo", "Mo", "Mo", "Cu"], "cell": [[8.912657, 0.0, 0.0], [4.456328, 7.718587, 0.0], [-1.931076, 0.771859, 22.430559]], "positions": [[-0.908559, 1.564152, 17.300676], [1.37001, 2.795434, 18.536811], [3.58946, 4.059747, 19.594104], [-0.869952, 1.492778, 20.182218], [1.330098, 2.758807, 21.149862], [3.589106, 4.058931, 22.11756], [1.065193, 0.713778, 0.527102], [3.292853, 1.985533, 1.413824], [5.521317, 3.283997, 2.358463], [1.073428, 0.695084, 3.293172], [3.291987, 1.991609, 3.978291], [5.628382, 3.110468, 5.172322], [1.298, 2.92356, 16.05032], [5.747775, 8.062066, 15.32274], [3.505904, 1.626397, 14.355294], [1.252448, 2.912009, 13.443756], [5.730727, 8.080939, 12.564962], [3.505202, 1.640995, 11.643502], [1.269786, 2.931516, 10.72748], [1.277968, 0.362248, 9.82299], [3.498997, 1.657638, 8.93588], [1.274845, 2.935007, 8.002156], [1.265944, 0.377476, 7.072858], [3.503897, 1.657407, 6.379713], [1.273764, 5.449865, 17.298109], [3.581957, 6.625887, 18.555987], [5.81493, 7.926691, 19.258833], [1.345585, 5.354083, 20.238108], [3.587221, 6.66855, 21.153152], [5.812507, 7.920619, 22.035386], [3.287726, 4.575305, 0.522829], [5.528015, 5.856708, 1.415564], [7.751119, 7.142766, 2.341238], [3.298951, 4.555051, 3.291912], [5.524411, 5.855656, 3.979304], [7.853513, 6.973537, 5.165106], [3.512905, 6.761005, 16.069637], [3.506943, 4.217881, 14.993974], [5.745567, 5.512301, 14.355308], [3.508186, 6.82083, 13.446223], [3.506001, 4.220629, 12.482745], [5.739799, 5.51153, 11.643309], [3.50522, 6.802782, 10.728442], [3.504848, 4.22226, 9.812017], [5.728204, 5.520625, 8.935338], [3.504897, 6.79757, 8.001555], [3.493243, 4.237027, 7.074164], [5.731008, 5.514613, 6.380397], [3.548894, 1.509413, 17.316544], [5.795254, 2.793914, 18.51959], [8.040466, 4.07786, 19.259194], [3.590179, 1.47595, 20.237663], [5.845804, 2.757934, 21.147833], [8.045367, 4.054918, 22.03704], [5.521284, 0.70804, 0.525653], [7.762146, 1.986332, 1.412244], [9.976903, 3.288232, 2.341456], [5.528213, 0.693724, 3.294554], [7.7592, 1.989739, 3.975226], [10.083239, 3.111768, 5.168649], [5.728745, 2.923235, 16.033091], [10.189304, 8.062278, 15.321818], [7.96661, 1.63767, 14.411436], [5.762946, 2.912532, 13.440448], [10.194656, 8.081297, 12.565263], [7.962161, 1.647858, 11.641659], [5.741056, 2.931074, 10.72682], [5.732828, 0.362103, 9.823901], [7.956991, 1.658103, 8.932], [5.734257, 2.935697, 8.0041], [5.721723, 0.376477, 7.077466], [7.954868, 1.659035, 6.376383], [5.819728, 5.447318, 17.30674], [8.036729, 6.645247, 18.53043], [10.262264, 7.924803, 19.258425], [5.830125, 5.351048, 20.237461], [8.042057, 6.639032, 21.129175], [10.277638, 7.920353, 22.036669], [7.754321, 4.574952, 0.523858], [9.98301, 5.850105, 1.408641], [12.203108, 7.143013, 2.341584], [7.758431, 4.555579, 3.294136], [9.981878, 5.852343, 3.974688], [12.311626, 6.971642, 5.167573], [7.969337, 6.773919, 16.060602], [7.967919, 4.212275, 15.319735], [10.1818, 5.510213, 14.354356], [7.965553, 6.785738, 13.463008], [7.962291, 4.214428, 12.565802], [10.184151, 5.510994, 11.643159], [7.962332, 6.793398, 10.73452], [7.961794, 4.222974, 9.824077], [10.183737, 5.519964, 8.933967], [7.960456, 6.796097, 8.004786], [7.950845, 4.237319, 7.079397], [10.184372, 5.516941, 6.378523], [3.543349, 4.131729, 17.293508]]}}, {"cell": "clean Σ5(310) tilt boundary", "k_mesh": [4, 3, 2], "energy_eV": -536478.7036538422, "stress_GPa": [[3.341, 0.0, -0.0], [0.0, 1.9473, -0.0], [-0.0, -0.0, 0.4191]], "total_site_moment_bohr_magnetons": 0.0, "start_made_by": "relaxation in the learned potential PET-OMat", "start_angstrom": {"symbols": ["Mo", "Mo", "Mo", "Mo", "Mo", "Mo", "Mo", "Mo", "Mo", "Mo", "Mo", "Mo", "Mo", "Mo", "Mo", "Mo", "Mo", "Mo", "Mo", "Mo", "Mo", "Mo", "Mo", "Mo", "Mo", "Mo", "Mo", "Mo", "Mo", "Mo", "Mo", "Mo", "Mo", "Mo", "Mo", "Mo", "Mo", "Mo", "Mo", "Mo", "Mo", "Mo", "Mo", "Mo", "Mo", "Mo", "Mo", "Mo", "Mo", "Mo", "Mo", "Mo", "Mo", "Mo", "Mo", "Mo", "Mo", "Mo", "Mo", "Mo", "Mo", "Mo", "Mo", "Mo", "Mo", "Mo", "Mo", "Mo", "Mo", "Mo", "Mo", "Mo", "Mo", "Mo", "Mo", "Mo", "Mo", "Mo", "Mo", "Mo", "Mo", "Mo", "Mo", "Mo", "Mo", "Mo", "Mo", "Mo", "Mo", "Mo", "Mo", "Mo", "Mo", "Mo", "Mo", "Mo", "Mo", "Mo", "Mo", "Mo", "Mo", "Mo", "Mo", "Mo", "Mo", "Mo", "Mo", "Mo"], "cell": [[9.4533, 0.0, 0.0], [0.0, 9.964653, 0.0], [0.0, 0.0, 18.447028]], "positions": [[1.595761, 3.231498, 14.533209], [3.253524, 1.236072, 15.439747], [3.229547, 4.246029, 16.446156], [1.664673, 2.236497, 17.459469], [0.089123, 0.262707, 18.42249], [3.229547, 3.235501, 0.988775], [1.677974, 1.263132, 1.995184], [1.595761, 4.250032, 2.901722], [3.5426, 2.213315, 4.105708], [1.96705, 0.285889, 13.329222], [2.338338, 3.231498, 12.125236], [0.680576, 1.236072, 11.218698], [3.855652, 4.246029, 10.212289], [2.269427, 2.236497, 9.198976], [0.693877, 0.262707, 8.235955], [3.855652, 3.235501, 7.222642], [2.256126, 1.263132, 6.216233], [2.338338, 4.250032, 5.309695], [3.171311, 8.213825, 14.533209], [4.829074, 6.218399, 15.439747], [4.805097, 9.228356, 16.446156], [3.240223, 7.218823, 17.459469], [1.664673, 5.245033, 18.42249], [4.805097, 8.217828, 0.988775], [3.253524, 6.245458, 1.995184], [3.171311, 9.232358, 2.901722], [5.11815, 7.195641, 4.105708], [3.5426, 5.268216, 13.329222], [3.913888, 8.213825, 12.125236], [2.256126, 6.218399, 11.218698], [5.431202, 9.228356, 10.212289], [3.844977, 7.218823, 9.198976], [2.269427, 5.245033, 8.235955], [5.431202, 8.217828, 7.222642], [3.831676, 6.245458, 6.216233], [3.913888, 9.232358, 5.309695], [4.746861, 3.231498, 14.533209], [6.404624, 1.236072, 15.439747], [6.380647, 4.246029, 16.446156], [4.815773, 2.236497, 17.459469], [3.240223, 0.262707, 18.42249], [6.380647, 3.235501, 0.988775], [4.829074, 1.263132, 1.995184], [4.746861, 4.250032, 2.901722], [6.6937, 2.213315, 4.105708], [5.11815, 0.285889, 13.329222], [5.489438, 3.231498, 12.125236], [3.831676, 1.236072, 11.218698], [7.006752, 4.246029, 10.212289], [5.420527, 2.236497, 9.198976], [3.844977, 0.262707, 8.235955], [7.006752, 3.235501, 7.222642], [5.407226, 1.263132, 6.216233], [5.489438, 4.250032, 5.309695], [6.322411, 8.213825, 14.533209], [7.980174, 6.218399, 15.439747], [7.956197, 9.228356, 16.446156], [6.391323, 7.218823, 17.459469], [4.815773, 5.245033, 18.42249], [7.956197, 8.217828, 0.988775], [6.404624, 6.245458, 1.995184], [6.322411, 9.232358, 2.901722], [8.26925, 7.195641, 4.105708], [6.6937, 5.268216, 13.329222], [7.064988, 8.213825, 12.125236], [5.407226, 6.218399, 11.218698], [8.582302, 9.228356, 10.212289], [6.996077, 7.218823, 9.198976], [5.420527, 5.245033, 8.235955], [8.582302, 8.217828, 7.222642], [6.982776, 6.245458, 6.216233], [7.064988, 9.232358, 5.309695], [7.897961, 3.231498, 14.533209], [0.102424, 1.236072, 15.439747], [0.078447, 4.246029, 16.446156], [7.966873, 2.236497, 17.459469], [6.391323, 0.262707, 18.42249], [0.078447, 3.235501, 0.988775], [7.980174, 1.263132, 1.995184], [7.897961, 4.250032, 2.901722], [0.3915, 2.213315, 4.105708], [8.26925, 0.285889, 13.329222], [8.640538, 3.231498, 12.125236], [6.982776, 1.236072, 11.218698], [0.704552, 4.246029, 10.212289], [8.571627, 2.236497, 9.198976], [6.996077, 0.262707, 8.235955], [0.704552, 3.235501, 7.222642], [8.558326, 1.263132, 6.216233], [8.640538, 4.250032, 5.309695], [0.020211, 8.213825, 14.533209], [1.677974, 6.218399, 15.439747], [1.653997, 9.228356, 16.446156], [0.089123, 7.218823, 17.459469], [7.966873, 5.245033, 18.42249], [1.653997, 8.217828, 0.988775], [0.102424, 6.245458, 1.995184], [0.020211, 9.232358, 2.901722], [1.96705, 7.195641, 4.105708], [0.3915, 5.268216, 13.329222], [0.762788, 8.213825, 12.125236], [8.558326, 6.218399, 11.218698], [2.280102, 9.228356, 10.212289], [0.693877, 7.218823, 9.198976], [8.571627, 5.245033, 8.235955], [2.280102, 8.217828, 7.222642], [0.680576, 6.245458, 6.216233], [0.762788, 9.232358, 5.309695]]}, "relaxed_by_dft_angstrom": {"symbols": ["Mo", "Mo", "Mo", "Mo", "Mo", "Mo", "Mo", "Mo", "Mo", "Mo", "Mo", "Mo", "Mo", "Mo", "Mo", "Mo", "Mo", "Mo", "Mo", "Mo", "Mo", "Mo", "Mo", "Mo", "Mo", "Mo", "Mo", "Mo", "Mo", "Mo", "Mo", "Mo", "Mo", "Mo", "Mo", "Mo", "Mo", "Mo", "Mo", "Mo", "Mo", "Mo", "Mo", "Mo", "Mo", "Mo", "Mo", "Mo", "Mo", "Mo", "Mo", "Mo", "Mo", "Mo", "Mo", "Mo", "Mo", "Mo", "Mo", "Mo", "Mo", "Mo", "Mo", "Mo", "Mo", "Mo", "Mo", "Mo", "Mo", "Mo", "Mo", "Mo", "Mo", "Mo", "Mo", "Mo", "Mo", "Mo", "Mo", "Mo", "Mo", "Mo", "Mo", "Mo", "Mo", "Mo", "Mo", "Mo", "Mo", "Mo", "Mo", "Mo", "Mo", "Mo", "Mo", "Mo", "Mo", "Mo", "Mo", "Mo", "Mo", "Mo", "Mo", "Mo", "Mo", "Mo", "Mo", "Mo"], "cell": [[9.4533, 0.0, 0.0], [0.0, 9.964653, 0.0], [0.0, 0.0, 18.447028]], "positions": [[1.545399, 3.231397, 14.525687], [3.215386, 1.236383, 15.444027], [3.210681, 4.246553, 16.451432], [1.638104, 2.239576, 17.453276], [0.062554, 0.259628, 18.428683], [3.210681, 3.234977, 0.983498], [1.639836, 1.262821, 1.990903], [1.545399, 4.250133, 2.909244], [3.5426, 2.216938, 4.105708], [1.96705, 0.282266, 13.329222], [2.388701, 3.231397, 12.132758], [0.718713, 1.236383, 11.214417], [3.874518, 4.246553, 10.207012], [2.295996, 2.239576, 9.205169], [0.720446, 0.259628, 8.229762], [3.874518, 3.234977, 7.227918], [2.294263, 1.262821, 6.220513], [2.388701, 4.250133, 5.302173], [3.120949, 8.213724, 14.525687], [4.790936, 6.218709, 15.444027], [4.786231, 9.22888, 16.451432], [3.213654, 7.221902, 17.453276], [1.638104, 5.241955, 18.428683], [4.786231, 8.217304, 0.983498], [3.215386, 6.245147, 1.990903], [3.120949, 9.23246, 2.909244], [5.11815, 7.199264, 4.105708], [3.5426, 5.264593, 13.329222], [3.964251, 8.213724, 12.132758], [2.294263, 6.218709, 11.214417], [5.450068, 9.22888, 10.207012], [3.871546, 7.221902, 9.205169], [2.295996, 5.241955, 8.229762], [5.450068, 8.217304, 7.227918], [3.869813, 6.245147, 6.220513], [3.964251, 9.23246, 5.302173], [4.696499, 3.231397, 14.525687], [6.366486, 1.236383, 15.444027], [6.361781, 4.246553, 16.451432], [4.789204, 2.239576, 17.453276], [3.213654, 0.259628, 18.428683], [6.361781, 3.234977, 0.983498], [4.790936, 1.262821, 1.990903], [4.696499, 4.250133, 2.909244], [6.6937, 2.216938, 4.105708], [5.11815, 0.282266, 13.329222], [5.539801, 3.231397, 12.132758], [3.869813, 1.236383, 11.214417], [7.025618, 4.246553, 10.207012], [5.447096, 2.239576, 9.205169], [3.871546, 0.259628, 8.229762], [7.025618, 3.234977, 7.227918], [5.445363, 1.262821, 6.220513], [5.539801, 4.250133, 5.302173], [6.272049, 8.213724, 14.525687], [7.942036, 6.218709, 15.444027], [7.937331, 9.22888, 16.451432], [6.364754, 7.221902, 17.453276], [4.789204, 5.241955, 18.428683], [7.937331, 8.217304, 0.983498], [6.366486, 6.245147, 1.990903], [6.272049, 9.23246, 2.909244], [8.26925, 7.199264, 4.105708], [6.6937, 5.264593, 13.329222], [7.115351, 8.213724, 12.132758], [5.445363, 6.218709, 11.214417], [8.601168, 9.22888, 10.207012], [7.022646, 7.221902, 9.205169], [5.447096, 5.241955, 8.229762], [8.601168, 8.217304, 7.227918], [7.020913, 6.245147, 6.220513], [7.115351, 9.23246, 5.302173], [7.847599, 3.231397, 14.525687], [0.064286, 1.236383, 15.444027], [0.059581, 4.246553, 16.451432], [7.940304, 2.239576, 17.453276], [6.364754, 0.259628, 18.428683], [0.059581, 3.234977, 0.983498], [7.942036, 1.262821, 1.990903], [7.847599, 4.250133, 2.909244], [0.3915, 2.216938, 4.105708], [8.26925, 0.282266, 13.329222], [8.690901, 3.231397, 12.132758], [7.020913, 1.236383, 11.214417], [0.723418, 4.246553, 10.207012], [8.598196, 2.239576, 9.205169], [7.022646, 0.259628, 8.229762], [0.723418, 3.234977, 7.227918], [8.596463, 1.262821, 6.220513], [8.690901, 4.250133, 5.302173], [-0.030151, 8.213724, 14.525687], [1.639836, 6.218709, 15.444027], [1.635131, 9.22888, 16.451432], [0.062554, 7.221902, 17.453276], [7.940304, 5.241955, 18.428683], [1.635131, 8.217304, 0.983498], [0.064286, 6.245147, 1.990903], [-0.030151, 9.23246, 2.909244], [1.96705, 7.199264, 4.105708], [0.3915, 5.264593, 13.329222], [0.813151, 8.213724, 12.132758], [8.596463, 6.218709, 11.214417], [2.298968, 9.22888, 10.207012], [0.720446, 7.221902, 9.205169], [8.598196, 5.241955, 8.229762], [2.298968, 8.217304, 7.227918], [0.718713, 6.245147, 6.220513], [0.813151, 9.23246, 5.302173]]}}, {"cell": "Σ5(310) tilt boundary with one Cu", "site": "in place of one Mo, 0.2 Å from site 2, with like sites only 2.54 Å apart, 10 neighbours at 2.55–2.99 Å and the next at 3.27", "energy_from_the_grain_eV": -0.545, "k_mesh": [4, 3, 2], "energy_eV": -538141.7757759349, "stress_GPa": [[3.7453, -0.0016, 0.2807], [-0.0016, 2.5401, -0.0974], [0.2807, -0.0974, 1.0226]], "total_site_moment_bohr_magnetons": 0.0, "start_made_by": "relaxation in the learned potential PET-OMat", "start_angstrom": {"symbols": ["Mo", "Mo", "Mo", "Mo", "Mo", "Mo", "Mo", "Mo", "Mo", "Mo", "Mo", "Mo", "Mo", "Mo", "Mo", "Mo", "Mo", "Mo", "Mo", "Mo", "Mo", "Mo", "Mo", "Mo", "Mo", "Mo", "Mo", "Mo", "Mo", "Mo", "Mo", "Mo", "Mo", "Mo", "Mo", "Mo", "Mo", "Mo", "Mo", "Mo", "Mo", "Mo", "Mo", "Mo", "Mo", "Mo", "Mo", "Mo", "Mo", "Mo", "Mo", "Mo", "Mo", "Mo", "Mo", "Mo", "Mo", "Mo", "Mo", "Mo", "Mo", "Cu", "Mo", "Mo", "Mo", "Mo", "Mo", "Mo", "Mo", "Mo", "Mo", "Mo", "Mo", "Mo", "Mo", "Mo", "Mo", "Mo", "Mo", "Mo", "Mo", "Mo", "Mo", "Mo", "Mo", "Mo", "Mo", "Mo", "Mo", "Mo", "Mo", "Mo", "Mo", "Mo", "Mo", "Mo", "Mo", "Mo", "Mo", "Mo", "Mo", "Mo", "Mo", "Mo", "Mo", "Mo", "Mo", "Mo"], "cell": [[9.4533, 0.0, 0.0], [0.0, 9.964653, 0.0], [0.0, 0.0, 18.447028]], "positions": [[1.55394, 3.223526, 14.535279], [3.227816, 1.232, 15.461201], [3.224419, 4.240445, 16.466999], [1.657919, 2.233471, 17.471086], [0.08189, 0.260034, 18.43671], [3.229175, 3.224798, 1.00343], [1.662575, 1.257091, 2.012785], [1.557425, 4.25488, 2.913258], [3.546638, 2.215658, 4.110831], [1.96892, 0.283397, 13.339659], [2.378597, 3.237114, 12.137794], [0.709386, 1.241971, 11.219321], [3.863632, 4.255582, 10.212917], [2.280103, 2.246642, 9.210773], [0.698625, 0.265097, 8.228395], [3.858274, 3.247974, 7.234335], [2.267347, 1.273157, 6.227452], [2.376053, 4.25612, 5.309281], [3.132604, 8.213978, 14.536872], [4.803055, 6.213406, 15.45782], [4.801855, 9.22364, 16.468447], [3.224734, 7.213277, 17.45836], [1.652542, 5.2443, 18.434838], [4.801989, 8.200356, 0.989401], [3.231413, 6.244783, 2.00076], [3.155393, 9.225666, 2.907528], [5.115873, 7.222972, 4.130681], [3.543763, 5.263182, 13.342752], [3.958814, 8.221117, 12.139667], [2.286715, 6.226797, 11.22092], [5.439003, 9.237212, 10.210973], [3.858454, 7.230875, 9.206715], [2.281308, 5.250831, 8.236161], [5.434177, 8.23856, 7.220908], [3.857455, 6.259656, 6.211396], [3.916873, 9.242732, 5.321857], [4.705275, 3.226085, 14.538449], [6.375152, 1.225316, 15.482607], [6.372711, 4.238523, 16.467302], [4.807421, 2.227447, 17.48177], [3.239516, 0.255505, 18.451535], [6.372377, 3.232333, 1.00622], [4.83615, 1.23989, 2.0442], [4.70411, 4.267139, 2.919106], [6.693178, 2.242845, 4.094963], [5.121804, 0.288203, 13.340663], [5.530416, 3.239262, 12.13793], [3.861057, 1.243705, 11.223868], [7.015275, 4.256087, 10.210437], [5.433086, 2.248281, 9.210378], [3.854171, 0.270096, 8.239801], [7.011387, 3.24222, 7.233245], [5.422168, 1.274399, 6.225522], [5.525944, 4.26036, 5.30896], [6.278632, 8.214814, 14.534487], [7.949634, 6.213619, 15.454557], [7.951349, 9.229481, 16.453447], [6.378986, 7.216713, 17.46644], [4.80529, 5.23248, 18.44417], [7.999545, 8.194861, 0.938801], [6.385472, 6.284621, 2.022288], [6.43603, 9.17551, 2.795244], [8.254228, 7.212032, 4.107936], [6.694972, 5.263552, 13.337021], [7.109001, 8.219844, 12.136238], [5.438598, 6.227287, 11.221003], [8.58869, 9.232402, 10.201955], [7.00907, 7.232909, 9.200301], [5.43376, 5.257046, 8.231125], [8.560228, 8.235764, 7.196061], [7.000875, 6.255991, 6.212318], [7.044389, 9.267745, 5.260828], [7.851163, 3.225913, 14.533554], [0.072488, 1.232676, 15.454612], [0.070934, 4.241429, 16.460944], [7.956689, 2.23361, 17.469149], [6.384694, 0.23149, 18.501127], [0.082357, 3.23731, 0.991139], [7.978158, 1.284828, 2.006219], [7.859085, 4.259403, 2.911915], [0.391438, 2.219384, 4.113644], [8.270232, 0.283124, 13.335256], [8.680587, 3.234769, 12.136683], [7.011898, 1.243392, 11.219364], [0.712066, 4.253668, 10.209898], [8.582916, 2.245523, 9.203927], [7.005766, 0.264767, 8.222288], [0.705693, 3.241625, 7.23026], [8.555307, 1.253951, 6.205695], [8.676283, 4.25776, 5.305891], [-0.023055, 8.212318, 14.53283], [1.651993, 6.213436, 15.440727], [1.652259, 9.226828, 16.465181], [0.085203, 7.215213, 17.453529], [7.949685, 5.228758, 18.438227], [1.665715, 8.217714, 0.994268], [0.079445, 6.244943, 1.993499], [-0.022955, 9.230196, 2.893688], [1.953673, 7.201232, 4.111403], [0.393294, 5.260726, 13.33763], [0.805671, 8.21876, 12.13653], [8.588882, 6.225713, 11.219436], [2.285838, 9.235284, 10.213109], [0.704519, 7.228481, 9.209023], [8.583112, 5.257332, 8.229679], [2.271601, 8.224604, 7.233254], [0.702362, 6.254664, 6.222306], [0.790088, 9.241329, 5.297497]]}, "relaxed_by_dft_angstrom": {"symbols": ["Mo", "Mo", "Mo", "Mo", "Mo", "Mo", "Mo", "Mo", "Mo", "Mo", "Mo", "Mo", "Mo", "Mo", "Mo", "Mo", "Mo", "Mo", "Mo", "Mo", "Mo", "Mo", "Mo", "Mo", "Mo", "Mo", "Mo", "Mo", "Mo", "Mo", "Mo", "Mo", "Mo", "Mo", "Mo", "Mo", "Mo", "Mo", "Mo", "Mo", "Mo", "Mo", "Mo", "Mo", "Mo", "Mo", "Mo", "Mo", "Mo", "Mo", "Mo", "Mo", "Mo", "Mo", "Mo", "Mo", "Mo", "Mo", "Mo", "Mo", "Mo", "Cu", "Mo", "Mo", "Mo", "Mo", "Mo", "Mo", "Mo", "Mo", "Mo", "Mo", "Mo", "Mo", "Mo", "Mo", "Mo", "Mo", "Mo", "Mo", "Mo", "Mo", "Mo", "Mo", "Mo", "Mo", "Mo", "Mo", "Mo", "Mo", "Mo", "Mo", "Mo", "Mo", "Mo", "Mo", "Mo", "Mo", "Mo", "Mo", "Mo", "Mo", "Mo", "Mo", "Mo", "Mo", "Mo", "Mo"], "cell": [[9.4533, 0.0, 0.0], [0.0, 9.964653, 0.0], [0.0, 0.0, 18.447028]], "positions": [[1.552711, 3.226943, 14.538265], [3.227271, 1.23627, 15.46293], [3.219508, 4.243139, 16.466089], [1.65207, 2.235018, 17.4739], [0.080136, 0.261239, 18.436316], [3.223504, 3.230649, 1.005236], [1.662424, 1.251813, 2.015627], [1.551614, 4.256786, 2.916461], [3.542699, 2.218637, 4.107907], [1.968373, 0.285816, 13.33886], [2.380728, 3.237998, 12.139608], [0.709887, 1.241683, 11.217179], [3.866651, 4.254343, 10.211637], [2.284649, 2.244619, 9.211318], [0.703624, 0.263476, 8.226024], [3.864036, 3.243917, 7.231154], [2.267476, 1.275526, 6.224983], [2.381763, 4.255164, 5.307896], [3.133683, 8.219124, 14.538756], [4.804312, 6.215712, 15.458907], [4.797305, 9.229431, 16.464051], [3.220963, 7.217816, 17.458054], [1.646765, 5.246122, 18.436325], [4.793157, 8.2072, 0.99588], [3.230236, 6.249865, 1.9922], [3.152825, 9.226843, 2.911677], [5.124635, 7.231158, 4.146086], [3.541508, 5.265997, 13.345012], [3.966148, 8.21631, 12.143868], [2.285715, 6.22294, 11.218265], [5.442922, 9.235911, 10.213958], [3.864199, 7.23122, 9.203746], [2.282801, 5.2532, 8.237793], [5.442794, 8.235729, 7.223661], [3.860204, 6.253784, 6.207219], [3.937942, 9.241646, 5.306345], [4.702173, 3.228766, 14.535043], [6.375379, 1.228507, 15.482037], [6.367122, 4.242577, 16.461669], [4.801187, 2.227806, 17.480651], [3.231499, 0.256532, 18.452941], [6.364225, 3.240024, 1.006953], [4.840676, 1.235096, 2.050652], [4.702204, 4.278014, 2.923434], [6.681338, 2.206281, 4.083241], [5.121476, 0.289727, 13.338751], [5.532102, 3.240275, 12.138202], [3.86146, 1.240384, 11.222109], [7.019131, 4.253909, 10.207714], [5.439002, 2.24682, 9.212015], [3.856348, 0.269552, 8.236791], [7.016517, 3.242868, 7.23058], [5.416566, 1.275849, 6.231488], [5.530419, 4.247004, 5.308382], [6.27692, 8.216259, 14.532339], [7.950706, 6.214516, 15.455768], [7.946451, 9.232256, 16.449883], [6.374047, 7.217397, 17.463561], [4.800383, 5.235505, 18.443076], [7.985645, 8.196199, 0.942442], [6.386033, 6.291613, 2.017464], [6.459376, 9.17518, 2.799235], [8.247224, 7.202085, 4.118229], [6.695643, 5.262615, 13.334618], [7.113335, 8.21876, 12.139909], [5.43694, 6.224297, 11.217753], [8.594296, 9.229118, 10.202736], [7.01348, 7.231247, 9.20277], [5.434416, 5.254569, 8.230603], [8.570038, 8.236066, 7.194626], [6.996538, 6.251485, 6.217237], [7.050361, 9.268222, 5.27987], [7.846052, 3.225579, 14.529568], [0.076624, 1.236862, 15.455176], [0.065952, 4.242322, 16.45905], [7.951079, 2.235735, 17.466156], [6.3777, 0.238667, 18.494878], [0.077206, 3.237258, 0.994571], [7.971483, 1.273168, 1.991002], [7.847498, 4.25009, 2.914198], [0.380426, 2.230622, 4.110479], [8.272995, 0.286593, 13.334749], [8.684118, 3.233646, 12.138274], [7.013512, 1.241992, 11.22041], [0.715882, 4.252324, 10.209129], [8.588026, 2.242607, 9.206215], [7.011307, 0.269847, 8.229971], [0.710332, 3.239405, 7.227168], [8.557678, 1.258437, 6.200151], [8.676047, 4.25652, 5.299963], [-0.027144, 8.21538, 14.533541], [1.654866, 6.216946, 15.440554], [1.647679, 9.227987, 16.463105], [0.080342, 7.217103, 17.453302], [7.946555, 5.232818, 18.44153], [1.657895, 8.219151, 0.998134], [0.075535, 6.245303, 1.998187], [-0.047974, 9.224225, 2.904182], [1.959246, 7.191824, 4.114075], [0.393278, 5.257959, 13.333648], [0.811289, 8.217277, 12.140042], [8.589058, 6.222623, 11.217708], [2.290072, 9.232348, 10.216827], [0.710748, 7.227214, 9.209084], [8.584466, 5.25488, 8.229492], [2.278093, 8.226165, 7.227687], [0.706687, 6.254622, 6.222055], [0.811282, 9.242896, 5.289894]]}}, {"cell": "Σ5(310) tilt boundary with one Cu", "site": "in place of one Mo, 0.1 Å from site 3, 13 neighbours at 2.64–3.17 Å and the next at 4.10", "energy_from_the_grain_eV": -0.288, "k_mesh": [4, 3, 2], "energy_eV": -538141.5218614029, "stress_GPa": [[3.8628, -0.0976, -0.0557], [-0.0976, 2.5001, 0.1783], [-0.0557, 0.1783, 0.8038]], "total_site_moment_bohr_magnetons": 0.0, "start_made_by": "relaxation in the learned potential PET-OMat", "start_angstrom": {"symbols": ["Mo", "Mo", "Mo", "Mo", "Mo", "Mo", "Mo", "Mo", "Mo", "Mo", "Mo", "Mo", "Mo", "Mo", "Mo", "Mo", "Mo", "Mo", "Mo", "Mo", "Mo", "Mo", "Mo", "Mo", "Mo", "Mo", "Mo", "Mo", "Mo", "Mo", "Mo", "Mo", "Mo", "Mo", "Mo", "Mo", "Mo", "Mo", "Mo", "Mo", "Mo", "Mo", "Cu", "Mo", "Mo", "Mo", "Mo", "Mo", "Mo", "Mo", "Mo", "Mo", "Mo", "Mo", "Mo", "Mo", "Mo", "Mo", "Mo", "Mo", "Mo", "Mo", "Mo", "Mo", "Mo", "Mo", "Mo", "Mo", "Mo", "Mo", "Mo", "Mo", "Mo", "Mo", "Mo", "Mo", "Mo", "Mo", "Mo", "Mo", "Mo", "Mo", "Mo", "Mo", "Mo", "Mo", "Mo", "Mo", "Mo", "Mo", "Mo", "Mo", "Mo", "Mo", "Mo", "Mo", "Mo", "Mo", "Mo", "Mo", "Mo", "Mo", "Mo", "Mo", "Mo", "Mo", "Mo", "Mo"], "cell": [[9.4533, 0.0, 0.0], [0.0, 9.964653, 0.0], [0.0, 0.0, 18.447028]], "positions": [[1.548667, 3.238191, 14.532723], [3.214939, 1.245052, 15.455782], [3.211678, 4.259461, 16.457682], [1.640549, 2.249873, 17.460266], [0.060678, 0.272142, 18.441524], [3.197901, 3.262639, 0.976333], [1.657226, 1.275152, 1.987823], [1.546459, 4.249593, 2.906699], [3.54351, 2.156153, 4.14001], [1.969764, 0.283943, 13.340271], [2.390777, 3.228902, 12.138981], [0.719843, 1.234219, 11.219157], [3.877631, 4.240627, 10.210876], [2.298548, 2.232947, 9.207085], [0.720209, 0.253721, 8.235463], [3.880882, 3.225344, 7.225325], [2.298571, 1.256453, 6.218704], [2.411831, 4.218594, 5.284068], [3.125486, 8.222934, 14.539117], [4.789873, 6.227065, 15.452059], [4.786381, 9.240296, 16.464332], [3.216621, 7.231235, 17.468925], [1.63357, 5.260936, 18.435649], [4.778494, 8.251991, 1.000925], [3.227564, 6.24781, 2.013399], [3.104698, 9.262666, 2.927687], [5.1158, 7.195785, 4.099859], [3.54483, 5.264133, 13.336454], [3.966509, 8.212234, 12.141751], [2.296382, 6.214528, 11.217977], [5.452275, 9.224762, 10.213233], [3.873848, 7.215579, 9.211772], [2.300585, 5.232085, 8.228319], [5.452653, 8.209358, 7.234131], [3.87409, 6.233306, 6.227643], [3.95867, 9.204736, 5.31186], [4.701566, 3.233164, 14.547238], [6.365345, 1.244439, 15.453215], [6.362684, 4.259359, 16.453941], [4.791096, 2.239152, 17.496131], [3.209858, 0.266319, 18.440123], [6.380695, 3.268743, 0.965827], [4.829241, 1.348128, 1.954767], [4.702576, 4.200963, 2.889454], [6.714287, 2.240242, 4.136398], [5.119863, 0.286158, 13.337598], [5.540893, 3.230262, 12.141678], [3.871129, 1.233796, 11.218016], [7.027589, 4.24143, 10.211386], [5.450209, 2.233684, 9.204945], [3.873721, 0.251866, 8.231341], [7.028537, 3.232051, 7.225396], [5.444281, 1.251147, 6.208645], [5.546286, 4.25221, 5.297223], [6.273314, 8.221889, 14.536957], [7.940667, 6.228256, 15.453728], [7.943164, 9.235068, 16.46051], [6.365159, 7.230345, 17.465522], [4.787531, 5.263778, 18.438998], [7.925653, 8.231561, 1.004545], [6.368554, 6.26227, 2.008172], [6.218007, 9.265717, 2.940762], [8.265073, 7.199056, 4.103674], [6.694452, 5.266934, 13.335434], [7.117435, 8.213205, 12.141117], [5.446361, 6.216615, 11.218788], [8.602719, 9.225812, 10.210714], [7.025611, 7.216691, 9.211179], [5.450976, 5.233794, 8.233518], [8.601199, 8.210851, 7.228673], [7.025699, 6.241049, 6.225631], [7.10707, 9.223886, 5.29055], [7.848317, 3.238966, 14.532586], [0.064159, 1.244048, 15.45687], [0.061256, 4.256022, 16.461354], [7.939568, 2.249717, 17.460679], [6.376221, 0.256327, 18.42496], [0.060505, 3.244879, 0.987572], [7.907038, 1.271517, 1.992369], [7.846917, 4.249793, 2.905168], [0.394215, 2.215037, 4.107816], [8.269789, 0.285061, 13.338823], [8.692872, 3.229904, 12.137946], [7.021121, 1.235248, 11.218461], [0.725739, 4.24158, 10.210409], [8.600017, 2.235175, 9.207218], [7.02393, 0.255348, 8.230364], [0.728112, 3.229824, 7.22712], [8.597733, 1.258065, 6.219523], [8.703035, 4.250576, 5.29829], [-0.029151, 8.22011, 14.527835], [1.639615, 6.229, 15.451547], [1.634884, 9.23743, 16.465116], [0.064921, 7.240858, 17.463645], [7.941268, 5.257633, 18.436064], [1.633696, 8.231119, 1.00102], [0.068721, 6.258, 1.998877], [-0.043371, 9.253354, 2.915442], [1.964968, 7.197017, 4.11223], [0.3928, 5.265628, 13.336444], [0.815915, 8.211165, 12.140311], [8.597477, 6.21669, 11.218386], [2.301317, 9.224651, 10.213049], [0.722706, 7.216498, 9.209651], [8.602195, 5.235614, 8.231244], [2.29474, 8.207697, 7.236452], [0.725674, 6.238626, 6.225518], [0.808347, 9.226309, 5.306113]]}, "relaxed_by_dft_angstrom": {"symbols": ["Mo", "Mo", "Mo", "Mo", "Mo", "Mo", "Mo", "Mo", "Mo", "Mo", "Mo", "Mo", "Mo", "Mo", "Mo", "Mo", "Mo", "Mo", "Mo", "Mo", "Mo", "Mo", "Mo", "Mo", "Mo", "Mo", "Mo", "Mo", "Mo", "Mo", "Mo", "Mo", "Mo", "Mo", "Mo", "Mo", "Mo", "Mo", "Mo", "Mo", "Mo", "Mo", "Cu", "Mo", "Mo", "Mo", "Mo", "Mo", "Mo", "Mo", "Mo", "Mo", "Mo", "Mo", "Mo", "Mo", "Mo", "Mo", "Mo", "Mo", "Mo", "Mo", "Mo", "Mo", "Mo", "Mo", "Mo", "Mo", "Mo", "Mo", "Mo", "Mo", "Mo", "Mo", "Mo", "Mo", "Mo", "Mo", "Mo", "Mo", "Mo", "Mo", "Mo", "Mo", "Mo", "Mo", "Mo", "Mo", "Mo", "Mo", "Mo", "Mo", "Mo", "Mo", "Mo", "Mo", "Mo", "Mo", "Mo", "Mo", "Mo", "Mo", "Mo", "Mo", "Mo", "Mo", "Mo", "Mo"], "cell": [[9.4533, 0.0, 0.0], [0.0, 9.964653, 0.0], [0.0, 0.0, 18.447028]], "positions": [[1.546569, 3.242947, 14.53246], [3.215468, 1.248155, 15.45328], [3.210718, 4.259163, 16.455178], [1.635025, 2.255525, 17.45552], [0.062332, 0.278521, 18.443364], [3.188602, 3.271482, 0.976243], [1.677645, 1.284677, 1.985117], [1.54778, 4.249626, 2.913922], [3.551496, 2.128758, 4.141611], [1.965927, 0.280681, 13.339993], [2.392031, 3.226968, 12.141432], [0.717773, 1.232176, 11.21897], [3.879545, 4.237949, 10.212032], [2.301726, 2.229539, 9.207453], [0.722468, 0.252357, 8.236762], [3.886273, 3.222712, 7.225239], [2.292524, 1.249367, 6.219307], [2.416734, 4.201007, 5.28246], [3.12714, 8.221489, 14.539246], [4.791204, 6.228712, 15.45304], [4.784429, 9.241701, 16.461114], [3.216199, 7.233021, 17.472272], [1.631424, 5.265725, 18.434584], [4.771934, 8.269864, 1.004414], [3.231929, 6.246698, 2.01873], [3.106313, 9.271648, 2.940612], [5.119994, 7.203692, 4.093669], [3.542553, 5.264548, 13.335503], [3.967665, 8.212279, 12.143343], [2.294626, 6.210681, 11.216117], [5.453446, 9.223311, 10.213351], [3.87463, 7.21269, 9.210825], [2.302227, 5.227865, 8.225017], [5.45363, 8.206179, 7.236336], [3.871751, 6.231643, 6.222104], [3.953039, 9.197264, 5.315341], [4.698714, 3.234067, 14.547209], [6.364189, 1.2493, 15.450358], [6.358498, 4.260639, 16.450845], [4.792145, 2.239319, 17.49976], [3.201741, 0.265712, 18.434622], [6.371859, 3.277232, 0.970913], [4.826782, 1.346187, 1.906838], [4.709836, 4.182096, 2.892905], [6.718149, 2.233781, 4.136667], [5.116688, 0.282505, 13.33685], [5.541995, 3.230133, 12.142329], [3.869468, 1.230409, 11.217062], [7.029127, 4.239568, 10.213165], [5.452661, 2.23277, 9.205067], [3.875621, 0.250934, 8.229955], [7.032165, 3.232546, 7.227787], [5.441999, 1.247503, 6.204609], [5.543377, 4.254174, 5.300071], [6.271902, 8.224444, 14.537323], [7.940779, 6.230751, 15.45654], [7.940228, 9.237294, 16.458533], [6.362639, 7.230154, 17.467474], [4.78686, 5.270004, 18.443581], [7.926856, 8.23303, 1.006301], [6.369117, 6.270069, 2.005848], [6.217112, 9.275268, 2.954318], [8.258002, 7.203394, 4.103947], [6.692303, 5.270322, 13.333329], [7.120023, 8.214593, 12.145007], [5.444544, 6.215246, 11.21747], [8.602471, 9.22402, 10.2129], [7.027292, 7.216216, 9.212636], [5.4531, 5.233783, 8.233283], [8.602244, 8.206919, 7.231547], [7.025175, 6.23844, 6.227213], [7.104446, 9.224772, 5.295589], [7.845551, 3.242569, 14.532651], [0.065343, 1.247326, 15.457081], [0.056909, 4.261388, 16.4597], [7.939361, 2.252118, 17.457925], [6.386314, 0.258758, 18.417652], [0.057595, 3.245665, 0.987408], [7.905014, 1.277928, 1.994599], [7.84747, 4.254329, 2.909334], [0.400022, 2.203447, 4.103607], [8.266742, 0.286941, 13.338069], [8.693497, 3.229695, 12.139712], [7.01924, 1.233426, 11.218113], [0.72753, 4.240369, 10.213147], [8.602759, 2.234722, 9.20902], [7.026889, 0.255978, 8.23103], [0.733278, 3.230302, 7.227894], [8.596886, 1.258163, 6.225363], [8.715689, 4.240836, 5.293336], [-0.029438, 8.218375, 14.526824], [1.640531, 6.229925, 15.453149], [1.63044, 9.240928, 16.457274], [0.065856, 7.24629, 17.465518], [7.939353, 5.259586, 18.435896], [1.633527, 8.234123, 1.004787], [0.070885, 6.26024, 1.998325], [-0.04164, 9.253653, 2.915767], [1.961297, 7.198829, 4.115486], [0.389759, 5.271166, 13.335792], [0.817253, 8.208078, 12.143582], [8.594775, 6.214575, 11.216485], [2.301333, 9.221985, 10.213209], [0.723002, 7.214866, 9.209924], [8.604067, 5.234956, 8.230244], [2.295752, 8.203605, 7.237453], [0.726537, 6.235452, 6.222054], [0.7995, 9.220012, 5.30891]]}}, {"cell": "Σ5(310) tilt boundary with one Cu", "site": "interstitial, 9 neighbours at 2.35–3.02 Å and the next at 3.71", "energy_from_the_grain_eV": -0.105, "k_mesh": [4, 3, 2], "energy_eV": -543108.86528655, "stress_GPa": [[1.7457, -0.0, 0.6066], [-0.0, 0.791, -0.0], [0.6066, -0.0, -1.7856]], "total_site_moment_bohr_magnetons": 0.0, "start_made_by": "relaxation in the learned potential PET-OMat", "start_angstrom": {"symbols": ["Mo", "Mo", "Mo", "Mo", "Mo", "Mo", "Mo", "Mo", "Mo", "Mo", "Mo", "Mo", "Mo", "Mo", "Mo", "Mo", "Mo", "Mo", "Mo", "Mo", "Mo", "Mo", "Mo", "Mo", "Mo", "Mo", "Mo", "Mo", "Mo", "Mo", "Mo", "Mo", "Mo", "Mo", "Mo", "Mo", "Mo", "Mo", "Mo", "Mo", "Mo", "Mo", "Mo", "Mo", "Mo", "Mo", "Mo", "Mo", "Mo", "Mo", "Mo", "Mo", "Mo", "Mo", "Mo", "Mo", "Mo", "Mo", "Mo", "Mo", "Mo", "Mo", "Mo", "Mo", "Mo", "Mo", "Mo", "Mo", "Mo", "Mo", "Mo", "Mo", "Mo", "Mo", "Mo", "Mo", "Mo", "Mo", "Mo", "Mo", "Mo", "Mo", "Mo", "Mo", "Mo", "Mo", "Mo", "Mo", "Mo", "Mo", "Mo", "Mo", "Mo", "Mo", "Mo", "Mo", "Mo", "Mo", "Mo", "Mo", "Mo", "Mo", "Mo", "Mo", "Mo", "Mo", "Mo", "Mo", "Cu"], "cell": [[9.4533, 0.0, 0.0], [0.0, 9.964653, 0.0], [0.0, 0.0, 18.447028]], "positions": [[1.564882, 3.23847, 14.530887], [3.239283, 1.243371, 15.434491], [3.236035, 4.255833, 16.446221], [1.674496, 2.246683, 17.447388], [0.111492, 0.268966, 18.41145], [3.24215, 3.253524, 0.967656], [1.689432, 1.263851, 1.992472], [1.569489, 4.258167, 2.909788], [3.482646, 2.300765, 4.108122], [1.966177, 0.285739, 13.335541], [2.368873, 3.239417, 12.142513], [0.69531, 1.24332, 11.235786], [3.850329, 4.252685, 10.226339], [2.262085, 2.246593, 9.231114], [0.674227, 0.268966, 8.25792], [3.832829, 3.24654, 7.25866], [2.234721, 1.282491, 6.248301], [2.345292, 4.28028, 5.328284], [3.14067, 8.218483, 14.529778], [4.813946, 6.223446, 15.43733], [4.815203, 9.236938, 16.440302], [3.249734, 7.226183, 17.449121], [1.673859, 5.2473, 18.424853], [4.834566, 8.217141, 0.956051], [3.246933, 6.252209, 1.999421], [3.133953, 9.212091, 2.911502], [5.119509, 7.282294, 4.111171], [3.543236, 5.273034, 13.334813], [3.945827, 8.215413, 12.144373], [2.269887, 6.222965, 11.236307], [5.423813, 9.236938, 10.229069], [3.841549, 7.219606, 9.237917], [2.262611, 5.239392, 8.257888], [5.404451, 8.217141, 7.266292], [3.855021, 6.236393, 6.241868], [3.705908, 9.127225, 5.507974], [4.711988, 3.24083, 14.521397], [6.393524, 1.245753, 15.420819], [6.388688, 4.252685, 16.443032], [4.823151, 2.256159, 17.412619], [3.250916, 0.266519, 18.414275], [6.406188, 3.24654, 0.963682], [4.831841, 1.304792, 1.846024], [4.729883, 4.261412, 2.905421], [6.756372, 2.300765, 4.11422], [5.119509, 0.282107, 13.334685], [5.52703, 3.24083, 12.147973], [3.845494, 1.245753, 11.24855], [7.002982, 4.255833, 10.22315], [5.415868, 2.256159, 9.256751], [3.827844, 0.27339, 8.293785], [6.996867, 3.253524, 7.254687], [5.407176, 1.304792, 6.376317], [5.509136, 4.261412, 5.316922], [6.293191, 8.215413, 14.524998], [7.96913, 6.222965, 15.433063], [7.969942, 9.237217, 16.429835], [6.39747, 7.219606, 17.431454], [4.821502, 5.244685, 18.420566], [8.028435, 8.190732, 0.904433], [6.383997, 6.236393, 1.980473], [6.533111, 9.127225, 2.714369], [8.293769, 7.188442, 4.110042], [6.695782, 5.273034, 13.334558], [7.098349, 8.218483, 12.139593], [5.425072, 6.223446, 11.232039], [8.571343, 9.235196, 10.22484], [6.989285, 7.226183, 9.22025], [5.417516, 5.244685, 8.248805], [8.547969, 8.218386, 7.251502], [6.992084, 6.252209, 6.222921], [7.105065, 9.212091, 5.310841], [7.870146, 3.239417, 14.526857], [0.090407, 1.24332, 15.433584], [0.087901, 4.250953, 16.446748], [7.976934, 2.246593, 17.438257], [6.411175, 0.27339, 18.375586], [0.100645, 3.241784, 0.976902], [8.004297, 1.282491, 1.97404], [7.893727, 4.28028, 2.894058], [0.392859, 2.203208, 4.111171], [8.272841, 0.285739, 13.33383], [8.674137, 3.23847, 12.138484], [6.999734, 1.243371, 11.234879], [0.697816, 4.250953, 10.222622], [8.564523, 2.246683, 9.221983], [6.988103, 0.266519, 8.255095], [0.685071, 3.241784, 7.24544], [8.549586, 1.263851, 6.22987], [8.66953, 4.258167, 5.312555], [-0.005413, 8.21872, 14.530545], [1.66589, 6.22247, 15.439806], [1.667673, 9.235196, 16.44453], [0.106869, 7.217439, 17.436113], [7.976408, 5.239392, 18.411483], [1.691048, 8.218386, 0.97084], [0.103013, 6.244328, 1.984104], [0.039258, 9.233656, 2.897167], [1.945248, 7.188442, 4.1123], [0.392859, 5.270069, 13.334685], [0.791131, 8.21872, 12.138826], [8.573127, 6.22247, 11.229563], [2.269075, 9.237217, 10.239536], [0.67885, 7.217439, 9.233258], [8.565159, 5.2473, 8.244518], [2.210581, 8.190732, 7.317909], [0.682704, 6.244328, 6.238238], [0.746461, 9.233656, 5.325175], [5.119509, 0.384285, 4.111171]]}, "relaxed_by_dft_angstrom": {"symbols": ["Mo", "Mo", "Mo", "Mo", "Mo", "Mo", "Mo", "Mo", "Mo", "Mo", "Mo", "Mo", "Mo", "Mo", "Mo", "Mo", "Mo", "Mo", "Mo", "Mo", "Mo", "Mo", "Mo", "Mo", "Mo", "Mo", "Mo", "Mo", "Mo", "Mo", "Mo", "Mo", "Mo", "Mo", "Mo", "Mo", "Mo", "Mo", "Mo", "Mo", "Mo", "Mo", "Mo", "Mo", "Mo", "Mo", "Mo", "Mo", "Mo", "Mo", "Mo", "Mo", "Mo", "Mo", "Mo", "Mo", "Mo", "Mo", "Mo", "Mo", "Mo", "Mo", "Mo", "Mo", "Mo", "Mo", "Mo", "Mo", "Mo", "Mo", "Mo", "Mo", "Mo", "Mo", "Mo", "Mo", "Mo", "Mo", "Mo", "Mo", "Mo", "Mo", "Mo", "Mo", "Mo", "Mo", "Mo", "Mo", "Mo", "Mo", "Mo", "Mo", "Mo", "Mo", "Mo", "Mo", "Mo", "Mo", "Mo", "Mo", "Mo", "Mo", "Mo", "Mo", "Mo", "Mo", "Mo", "Mo", "Cu"], "cell": [[9.4533, 0.0, 0.0], [0.0, 9.964653, 0.0], [0.0, 0.0, 18.447028]], "positions": [[1.562164, 3.241576, 14.528859], [3.241702, 1.242607, 15.430823], [3.231963, 4.254891, 16.445065], [1.672443, 2.244578, 17.443962], [0.109089, 0.268434, 18.406029], [3.24041, 3.253315, 0.968301], [1.690201, 1.264625, 1.986467], [1.57099, 4.256353, 2.913078], [3.484384, 2.28915, 4.114703], [1.965793, 0.29128, 13.333751], [2.37127, 3.242351, 12.145452], [0.692757, 1.245272, 11.237884], [3.853102, 4.251251, 10.22768], [2.264657, 2.244934, 9.234631], [0.676629, 0.268434, 8.263341], [3.838355, 3.244029, 7.255193], [2.231837, 1.282426, 6.250725], [2.345496, 4.279529, 5.331466], [3.13734, 8.217389, 14.526674], [4.815805, 6.222969, 15.438708], [4.810234, 9.236865, 16.43288], [3.248014, 7.224625, 17.447432], [1.672639, 5.242387, 18.425796], [4.830232, 8.21588, 0.953565], [3.246446, 6.254351, 2.000861], [3.14943, 9.233505, 2.915366], [5.119509, 7.3221, 4.111171], [3.542808, 5.276497, 13.333895], [3.946656, 8.212996, 12.145141], [2.269292, 6.222487, 11.238697], [5.428784, 9.236865, 10.23649], [3.84326, 7.215037, 9.233763], [2.26611, 5.238534, 8.260942], [5.408786, 8.21588, 7.268777], [3.86211, 6.229162, 6.233858], [3.691841, 9.124602, 5.531355], [4.70956, 3.244152, 14.518822], [6.39602, 1.246981, 15.413704], [6.385916, 4.251251, 16.44169], [4.820749, 2.253885, 17.409673], [3.250504, 0.267991, 18.409274], [6.400663, 3.244029, 0.967149], [4.838854, 1.297267, 1.846616], [4.723567, 4.25523, 2.906803], [6.754634, 2.28915, 4.107639], [5.119509, 0.278764, 13.334685], [5.529457, 3.244152, 12.150548], [3.842997, 1.246981, 11.255666], [7.007055, 4.254891, 10.224305], [5.418269, 2.253885, 9.259698], [3.831853, 0.272118, 8.305187], [6.998608, 3.253315, 7.254042], [5.400164, 1.297267, 6.375726], [5.515451, 4.25523, 5.315539], [6.292362, 8.212996, 14.524229], [7.969726, 6.222487, 15.430674], [7.965366, 9.237177, 16.423578], [6.395758, 7.215037, 17.435608], [4.819565, 5.243424, 18.420791], [8.021822, 8.190426, 0.897357], [6.376908, 6.229162, 1.988485], [6.547177, 9.124602, 2.690987], [8.291681, 7.197775, 4.114242], [6.69621, 5.276497, 13.335475], [7.101678, 8.217389, 12.142696], [5.423213, 6.222969, 11.230662], [8.575503, 9.233835, 10.230299], [6.991004, 7.224625, 9.221939], [5.419453, 5.243424, 8.248579], [8.54921, 8.219232, 7.252188], [6.992572, 6.254351, 6.221481], [7.089587, 9.233505, 5.306976], [7.867748, 3.242351, 14.523918], [0.092961, 1.245272, 15.431486], [0.084688, 4.250266, 16.444248], [7.974361, 2.244934, 17.434739], [6.407165, 0.272118, 18.364183], [0.096846, 3.242211, 0.978302], [8.007181, 1.282426, 1.971617], [7.893522, 4.279529, 2.890876], [0.392859, 2.199346, 4.111171], [8.273225, 0.29128, 13.33562], [8.676854, 3.241576, 12.140512], [6.997316, 1.242607, 11.238548], [0.70103, 4.250266, 10.225122], [8.566575, 2.244578, 9.225408], [6.988513, 0.267991, 8.260096], [0.688872, 3.242211, 7.24404], [8.548817, 1.264625, 6.235876], [8.668028, 4.256353, 5.309265], [-0.009526, 8.221494, 14.52693], [1.668249, 6.221022, 15.44081], [1.663514, 9.233835, 16.439071], [0.105755, 7.21842, 17.43607], [7.972908, 5.238534, 18.408428], [1.689808, 8.219232, 0.970154], [0.100846, 6.246339, 1.982693], [0.04591, 9.228714, 2.894539], [1.947337, 7.197775, 4.1081], [0.392859, 5.276635, 13.334685], [0.795244, 8.221494, 12.14244], [8.570769, 6.221022, 11.228561], [2.273651, 9.237177, 10.245793], [0.679963, 7.21842, 9.2333], [8.566379, 5.242387, 8.243575], [2.217196, 8.190426, 7.324985], [0.684872, 6.246339, 6.239649], [0.739807, 9.228714, 5.327804], [5.119509, 0.37618, 4.111171]]}}, {"cell": "clean Σ5(210) tilt boundary", "k_mesh": [4, 5, 2], "energy_eV": -417259.3642981963, "stress_GPa": [[2.1112, -0.0, -0.0], [-0.0, 2.8849, 0.6803], [-0.0, 0.6803, 0.0646]], "total_site_moment_bohr_magnetons": 0.0, "start_made_by": "relaxation in the learned potential PET-OMat", "start_angstrom": {"symbols": ["Mo", "Mo", "Mo", "Mo", "Mo", "Mo", "Mo", "Mo", "Mo", "Mo", "Mo", "Mo", "Mo", "Mo", "Mo", "Mo", "Mo", "Mo", "Mo", "Mo", "Mo", "Mo", "Mo", "Mo", "Mo", "Mo", "Mo", "Mo", "Mo", "Mo", "Mo", "Mo", "Mo", "Mo", "Mo", "Mo", "Mo", "Mo", "Mo", "Mo", "Mo", "Mo", "Mo", "Mo", "Mo", "Mo", "Mo", "Mo", "Mo", "Mo", "Mo", "Mo", "Mo", "Mo", "Mo", "Mo", "Mo", "Mo", "Mo", "Mo", "Mo", "Mo", "Mo", "Mo", "Mo", "Mo", "Mo", "Mo", "Mo", "Mo", "Mo", "Mo", "Mo", "Mo", "Mo", "Mo", "Mo", "Mo", "Mo", "Mo", "Mo", "Mo", "Mo", "Mo"], "cell": [[9.4533, 0.0, 0.0], [0.0, 7.046074, -0.0], [0.0, -3.053299, 20.233088]], "positions": [[2.997783, 3.640136, 15.778866], [1.420515, 1.489416, 16.31053], [2.972782, -0.55738, 17.06934], [1.408091, 4.330616, 17.81642], [2.986838, 2.212335, 18.487894], [1.411616, 0.116367, 19.184777], [2.984653, -1.9943, 19.892651], [1.409103, 5.977842, 0.371061], [2.987166, 3.867176, 1.078935], [1.411288, 1.771207, 1.775817], [2.983641, -0.347074, 2.447291], [1.397232, 4.540922, 3.194372], [2.996065, 2.494126, 3.953182], [1.422233, 0.343406, 4.484846], [1.345103, -1.209489, 15.034734], [1.476311, 3.193314, 13.77445], [9.368434, 0.974636, 13.608447], [1.586668, -1.137845, 12.573951], [9.403434, 3.758377, 11.776877], [1.529087, 1.619054, 11.233586], [9.423526, -0.430827, 10.546249], [1.545776, 4.414369, 9.717463], [9.406837, 2.364488, 9.030125], [1.525684, 0.225165, 8.486834], [0.011118, 5.121387, 7.689761], [1.490684, 3.008906, 6.655264], [9.354061, 0.790228, 6.489261], [2.920653, 5.193031, 5.228978], [6.148883, 3.640136, 15.778866], [4.571615, 1.489416, 16.31053], [6.123882, -0.55738, 17.06934], [4.559191, 4.330616, 17.81642], [6.137938, 2.212335, 18.487894], [4.562716, 0.116367, 19.184777], [6.135753, -1.9943, 19.892651], [4.560203, 5.977842, 0.371061], [6.138266, 3.867176, 1.078935], [4.562388, 1.771207, 1.775817], [6.134741, -0.347074, 2.447291], [4.548332, 4.540922, 3.194372], [6.147165, 2.494126, 3.953182], [4.573333, 0.343406, 4.484846], [4.496203, -1.209489, 15.034734], [4.627411, 3.193314, 13.77445], [3.066234, 0.974636, 13.608447], [4.737768, -1.137845, 12.573951], [3.101234, 3.758377, 11.776877], [4.680187, 1.619054, 11.233586], [3.121326, -0.430827, 10.546249], [4.696876, 4.414369, 9.717463], [3.104637, 2.364488, 9.030125], [4.676784, 0.225165, 8.486834], [3.162218, 5.121387, 7.689761], [4.641784, 3.008906, 6.655264], [3.051861, 0.790228, 6.489261], [6.071753, 5.193031, 5.228978], [9.299983, 3.640136, 15.778866], [7.722715, 1.489416, 16.31053], [9.274982, -0.55738, 17.06934], [7.710291, 4.330616, 17.81642], [9.289038, 2.212335, 18.487894], [7.713816, 0.116367, 19.184777], [9.286853, -1.9943, 19.892651], [7.711303, 5.977842, 0.371061], [9.289366, 3.867176, 1.078935], [7.713488, 1.771207, 1.775817], [9.285841, -0.347074, 2.447291], [7.699432, 4.540922, 3.194372], [9.298265, 2.494126, 3.953182], [7.724433, 0.343406, 4.484846], [7.647303, -1.209489, 15.034734], [7.778511, 3.193314, 13.77445], [6.217334, 0.974636, 13.608447], [7.888868, -1.137845, 12.573951], [6.252334, 3.758377, 11.776877], [7.831287, 1.619054, 11.233586], [6.272426, -0.430827, 10.546249], [7.847976, 4.414369, 9.717463], [6.255737, 2.364488, 9.030125], [7.827884, 0.225165, 8.486834], [6.313318, 5.121387, 7.689761], [7.792884, 3.008906, 6.655264], [6.202961, 0.790228, 6.489261], [9.222853, 5.193031, 5.228978]]}, "relaxed_by_dft_angstrom": {"symbols": ["Mo", "Mo", "Mo", "Mo", "Mo", "Mo", "Mo", "Mo", "Mo", "Mo", "Mo", "Mo", "Mo", "Mo", "Mo", "Mo", "Mo", "Mo", "Mo", "Mo", "Mo", "Mo", "Mo", "Mo", "Mo", "Mo", "Mo", "Mo", "Mo", "Mo", "Mo", "Mo", "Mo", "Mo", "Mo", "Mo", "Mo", "Mo", "Mo", "Mo", "Mo", "Mo", "Mo", "Mo", "Mo", "Mo", "Mo", "Mo", "Mo", "Mo", "Mo", "Mo", "Mo", "Mo", "Mo", "Mo", "Mo", "Mo", "Mo", "Mo", "Mo", "Mo", "Mo", "Mo", "Mo", "Mo", "Mo", "Mo", "Mo", "Mo", "Mo", "Mo", "Mo", "Mo", "Mo", "Mo", "Mo", "Mo", "Mo", "Mo", "Mo", "Mo", "Mo", "Mo"], "cell": [[9.4533, 0.0, 0.0], [0.0, 7.046074, 0.0], [0.0, -3.053299, 20.233088]], "positions": [[2.954539, 3.603822, 15.80185], [1.395892, 1.450351, 16.31299], [2.915157, -0.58458, 17.067866], [1.364966, 4.325785, 17.814678], [2.950247, 2.198098, 18.488725], [1.375812, 0.106427, 19.184645], [2.944017, -1.994581, 19.902513], [1.368467, 5.978123, 0.361198], [2.951362, 3.877115, 1.079066], [1.374697, 1.785444, 1.774987], [2.940516, -0.342243, 2.449033], [1.339607, 4.568123, 3.195846], [2.971442, 2.533191, 3.950722], [1.378989, 0.37972, 4.461862], [1.226199, -1.214053, 15.004457], [1.498674, 3.257589, 13.785637], [9.393061, 1.011698, 13.588055], [1.709827, -1.13447, 12.574357], [9.481789, 3.753177, 11.771745], [1.596245, 1.622353, 11.228971], [9.508416, -0.436899, 10.548384], [1.630666, 4.420441, 9.715327], [9.473995, 2.361189, 9.034741], [1.604039, 0.230365, 8.491966], [0.134277, 5.118012, 7.689355], [1.515311, 2.971844, 6.675657], [9.376424, 0.725953, 6.478075], [2.801749, 5.197595, 5.259254], [6.105639, 3.603822, 15.80185], [4.546992, 1.450351, 16.31299], [6.066257, -0.58458, 17.067866], [4.516066, 4.325785, 17.814678], [6.101347, 2.198098, 18.488725], [4.526912, 0.106427, 19.184645], [6.095117, -1.994581, 19.902513], [4.519567, 5.978123, 0.361198], [6.102462, 3.877115, 1.079066], [4.525797, 1.785444, 1.774987], [6.091616, -0.342243, 2.449033], [4.490707, 4.568123, 3.195846], [6.122542, 2.533191, 3.950722], [4.530089, 0.37972, 4.461862], [4.377299, -1.214053, 15.004457], [4.649774, 3.257589, 13.785637], [3.090861, 1.011698, 13.588055], [4.860927, -1.13447, 12.574357], [3.179589, 3.753177, 11.771745], [4.747345, 1.622353, 11.228971], [3.206216, -0.436899, 10.548384], [4.781766, 4.420441, 9.715327], [3.171795, 2.361189, 9.034741], [4.755139, 0.230365, 8.491966], [3.285377, 5.118012, 7.689355], [4.666411, 2.971844, 6.675657], [3.074224, 0.725953, 6.478075], [5.952849, 5.197595, 5.259254], [9.256739, 3.603822, 15.80185], [7.698092, 1.450351, 16.31299], [9.217357, -0.58458, 17.067866], [7.667166, 4.325785, 17.814678], [9.252447, 2.198098, 18.488725], [7.678012, 0.106427, 19.184645], [9.246217, -1.994581, 19.902513], [7.670667, 5.978123, 0.361198], [9.253562, 3.877115, 1.079066], [7.676897, 1.785444, 1.774987], [9.242716, -0.342243, 2.449033], [7.641807, 4.568123, 3.195846], [9.273642, 2.533191, 3.950722], [7.681189, 0.37972, 4.461862], [7.528399, -1.214053, 15.004457], [7.800874, 3.257589, 13.785637], [6.241961, 1.011698, 13.588055], [8.012027, -1.13447, 12.574357], [6.330689, 3.753177, 11.771745], [7.898445, 1.622353, 11.228971], [6.357316, -0.436899, 10.548384], [7.932866, 4.420441, 9.715327], [6.322895, 2.361189, 9.034741], [7.906239, 0.230365, 8.491966], [6.436477, 5.118012, 7.689355], [7.817511, 2.971844, 6.675657], [6.225324, 0.725953, 6.478075], [9.103949, 5.197595, 5.259254]]}}, {"cell": "Σ5(210) tilt boundary with one Cu", "site": "in place of one Mo, 0.2 Å from site 1, 12 neighbours at 2.50–3.22 Å and the next at 4.18", "energy_from_the_grain_eV": -1.383, "k_mesh": [4, 5, 2], "energy_eV": -418923.2507842518, "stress_GPa": [[2.5263, 0.0771, -0.2653], [0.0771, 3.4731, 0.2052], [-0.2653, 0.2052, 1.5431]], "total_site_moment_bohr_magnetons": 0.0, "start_made_by": "relaxation in the learned potential PET-OMat", "start_angstrom": {"symbols": ["Mo", "Mo", "Mo", "Mo", "Mo", "Mo", "Mo", "Mo", "Mo", "Mo", "Mo", "Mo", "Mo", "Mo", "Mo", "Mo", "Mo", "Mo", "Mo", "Mo", "Mo", "Mo", "Mo", "Mo", "Mo", "Mo", "Cu", "Mo", "Mo", "Mo", "Mo", "Mo", "Mo", "Mo", "Mo", "Mo", "Mo", "Mo", "Mo", "Mo", "Mo", "Mo", "Mo", "Mo", "Mo", "Mo", "Mo", "Mo", "Mo", "Mo", "Mo", "Mo", "Mo", "Mo", "Mo", "Mo", "Mo", "Mo", "Mo", "Mo", "Mo", "Mo", "Mo", "Mo", "Mo", "Mo", "Mo", "Mo", "Mo", "Mo", "Mo", "Mo", "Mo", "Mo", "Mo", "Mo", "Mo", "Mo", "Mo", "Mo", "Mo", "Mo", "Mo", "Mo"], "cell": [[9.4533, 0.0, 0.0], [0.0, 7.046074, 0.0], [0.0, -3.053299, 20.233088]], "positions": [[2.9445, 3.573151, 15.820012], [1.383984, 1.417698, 16.318862], [2.885545, -0.623395, 17.089976], [1.3407, 4.291436, 17.834222], [2.925202, 2.160723, 18.50529], [1.347806, 0.069951, 19.205693], [2.91187, -2.035242, 19.928123], [1.332771, 5.937467, 0.391717], [2.91406, 3.839754, 1.097677], [1.337712, 1.741069, 1.808487], [2.897858, -0.384763, 2.474071], [1.288401, 4.527519, 3.238989], [2.920803, 2.486425, 3.956911], [1.344817, 0.337788, 4.521403], [1.178147, -1.21638, 14.996351], [1.521963, 3.281079, 13.786001], [9.428325, 1.032724, 13.558406], [1.773457, -1.105237, 12.571052], [9.534774, 3.77165, 11.745741], [1.646919, 1.654809, 11.211133], [9.569814, -0.389554, 10.520159], [1.695398, 4.45916, 9.704244], [9.526132, 2.394788, 8.924409], [1.662008, 0.295639, 8.476764], [0.251207, 5.217453, 7.709777], [1.527487, 3.082459, 6.657214], [9.375356, 0.855932, 6.485759], [2.719544, 5.196231, 5.283994], [6.099469, 3.574569, 15.820284], [4.535987, 1.417335, 16.318181], [6.040592, -0.622767, 17.087715], [4.493432, 4.292358, 17.828179], [6.076604, 2.160132, 18.504409], [4.500914, 0.068625, 19.200917], [6.065837, -2.036789, 19.922546], [4.485002, 5.934396, 0.375107], [6.069102, 3.838886, 1.09549], [4.48872, 1.743141, 1.789186], [6.049231, -0.387325, 2.468641], [4.442181, 4.524665, 3.215894], [6.086801, 2.493366, 3.9464], [4.49695, 0.339043, 4.481436], [4.328367, -1.217391, 14.999885], [4.676795, 3.275518, 13.790286], [3.124592, 1.032207, 13.575336], [4.940064, -1.10838, 12.589586], [3.230407, 3.785459, 11.776025], [4.803009, 1.649716, 11.231885], [3.273315, -0.408794, 10.545765], [4.855737, 4.452393, 9.721515], [3.224966, 2.400841, 9.039378], [4.810345, 0.266026, 8.496534], [3.386586, 5.179336, 7.711063], [4.682114, 3.036772, 6.728024], [3.110777, 0.808842, 6.487385], [5.865311, 5.203558, 5.282957], [9.248841, 3.573658, 15.822531], [7.688658, 1.417931, 16.319367], [9.189409, -0.623688, 17.087167], [7.645475, 4.292393, 17.833186], [9.227385, 2.157062, 18.51189], [7.653157, 0.069406, 19.205573], [9.21678, -2.035312, 19.929018], [7.640769, 5.938276, 0.389554], [9.218262, 3.833154, 1.125756], [7.642073, 1.74234, 1.802222], [9.206577, -0.366271, 2.500054], [7.599912, 4.527256, 3.242105], [9.240056, 2.47875, 4.044755], [7.640911, 0.349002, 4.49412], [7.479339, -1.215864, 14.992062], [7.832877, 3.279544, 13.78627], [6.28117, 1.033352, 13.572091], [8.089711, -1.111049, 12.565415], [6.386897, 3.778913, 11.770393], [7.959177, 1.652711, 11.20729], [6.422697, -0.409965, 10.540254], [8.008259, 4.455387, 9.700489], [6.394878, 2.393478, 9.020758], [7.960884, 0.275917, 8.463447], [6.549736, 5.175195, 7.697094], [7.801131, 3.098271, 6.310302], [6.211874, 0.805331, 6.47925], [9.014512, 5.243199, 5.292918]]}, "relaxed_by_dft_angstrom": {"symbols": ["Mo", "Mo", "Mo", "Mo", "Mo", "Mo", "Mo", "Mo", "Mo", "Mo", "Mo", "Mo", "Mo", "Mo", "Mo", "Mo", "Mo", "Mo", "Mo", "Mo", "Mo", "Mo", "Mo", "Mo", "Mo", "Mo", "Cu", "Mo", "Mo", "Mo", "Mo", "Mo", "Mo", "Mo", "Mo", "Mo", "Mo", "Mo", "Mo", "Mo", "Mo", "Mo", "Mo", "Mo", "Mo", "Mo", "Mo", "Mo", "Mo", "Mo", "Mo", "Mo", "Mo", "Mo", "Mo", "Mo", "Mo", "Mo", "Mo", "Mo", "Mo", "Mo", "Mo", "Mo", "Mo", "Mo", "Mo", "Mo", "Mo", "Mo", "Mo", "Mo", "Mo", "Mo", "Mo", "Mo", "Mo", "Mo", "Mo", "Mo", "Mo", "Mo", "Mo", "Mo"], "cell": [[9.4533, 0.0, 0.0], [0.0, 7.046074, 0.0], [0.0, -3.053299, 20.233088]], "positions": [[2.953514, 3.558989, 15.826508], [1.388847, 1.403839, 16.316907], [2.890896, -0.633344, 17.09], [1.345769, 4.276635, 17.839787], [2.928076, 2.144838, 18.509866], [1.351221, 0.05401, 19.20711], [2.913478, -2.053849, 19.9253], [1.338889, 5.919628, 0.400026], [2.915377, 3.817224, 1.099337], [1.338849, 1.713707, 1.814405], [2.904538, -0.40411, 2.478886], [1.307144, 4.49142, 3.252537], [2.916644, 2.446629, 3.944275], [1.362549, 0.293053, 4.556033], [1.192441, -1.237415, 14.994728], [1.531197, 3.270619, 13.786169], [9.418983, 1.039069, 13.539292], [1.72869, -1.079997, 12.557564], [9.525596, 3.804297, 11.748446], [1.63823, 1.683105, 11.19854], [9.548688, -0.36346, 10.505379], [1.685282, 4.480147, 9.69989], [9.514751, 2.427018, 8.925209], [1.648965, 0.32269, 8.450793], [0.221429, 5.256217, 7.69212], [1.529894, 3.107148, 6.606119], [9.389435, 0.957198, 6.493648], [2.775108, 5.178822, 5.275856], [6.10912, 3.559538, 15.827725], [4.542623, 1.403944, 16.31827], [6.04731, -0.634701, 17.088851], [4.499082, 4.278701, 17.834839], [6.079631, 2.144488, 18.510041], [4.503119, 0.053397, 19.200756], [6.067996, -2.05488, 19.925345], [4.491369, 5.915569, 0.385097], [6.070248, 3.817605, 1.099266], [4.492646, 1.719887, 1.790184], [6.063713, -0.403686, 2.480241], [4.464293, 4.491354, 3.22242], [6.088856, 2.454459, 3.945113], [4.503272, 0.301623, 4.490649], [4.354207, -1.241824, 14.999075], [4.687895, 3.267945, 13.79258], [3.116653, 1.031026, 13.557107], [4.897066, -1.0868, 12.580568], [3.222304, 3.821684, 11.786712], [4.797397, 1.679916, 11.231652], [3.248591, -0.377244, 10.542289], [4.841485, 4.476838, 9.723422], [3.213407, 2.437976, 9.043359], [4.788735, 0.299645, 8.50473], [3.357563, 5.219999, 7.71733], [4.683527, 3.106368, 6.709164], [3.109894, 0.874052, 6.488581], [5.912747, 5.189817, 5.262434], [9.257235, 3.561455, 15.827264], [7.694501, 1.403454, 16.320714], [9.195156, -0.635013, 17.087243], [7.651357, 4.277409, 17.841187], [9.22916, 2.141981, 18.517895], [7.656562, 0.052889, 19.210979], [9.219005, -2.052249, 19.929615], [7.647554, 5.919699, 0.40204], [9.220086, 3.811925, 1.13163], [7.646479, 1.715596, 1.81487], [9.216296, -0.385752, 2.512934], [7.621799, 4.494735, 3.250597], [9.241821, 2.433311, 4.048666], [7.655448, 0.315401, 4.54723], [7.500572, -1.238903, 14.992262], [7.846745, 3.267373, 13.788169], [6.275078, 1.036661, 13.557018], [8.045191, -1.087751, 12.548054], [6.381852, 3.814079, 11.778309], [7.952689, 1.680839, 11.192592], [6.4062, -0.377442, 10.53089], [7.994129, 4.47597, 9.68288], [6.381326, 2.423955, 9.021853], [7.941496, 0.307681, 8.42811], [6.514778, 5.211305, 7.687152], [7.785769, 3.094295, 6.335981], [6.175683, 0.851006, 6.49275], [9.067977, 5.239719, 5.286365]]}}, {"cell": "Σ5(210) tilt boundary with one Cu", "site": "interstitial, 10 neighbours at 2.42–2.91 Å and the next at 3.94", "energy_from_the_grain_eV": -1.142, "k_mesh": [4, 5, 2], "energy_eV": -423890.55146130204, "stress_GPa": [[-0.4316, 0.0673, -1.0389], [0.0673, 1.6368, 1.0185], [-1.0389, 1.0185, -2.4566]], "total_site_moment_bohr_magnetons": 0.0, "start_made_by": "relaxation in the learned potential PET-OMat", "start_angstrom": {"symbols": ["Mo", "Mo", "Mo", "Mo", "Mo", "Mo", "Mo", "Mo", "Mo", "Mo", "Mo", "Mo", "Mo", "Mo", "Mo", "Mo", "Mo", "Mo", "Mo", "Mo", "Mo", "Mo", "Mo", "Mo", "Mo", "Mo", "Mo", "Mo", "Mo", "Mo", "Mo", "Mo", "Mo", "Mo", "Mo", "Mo", "Mo", "Mo", "Mo", "Mo", "Mo", "Mo", "Mo", "Mo", "Mo", "Mo", "Mo", "Mo", "Mo", "Mo", "Mo", "Mo", "Mo", "Mo", "Mo", "Mo", "Mo", "Mo", "Mo", "Mo", "Mo", "Mo", "Mo", "Mo", "Mo", "Mo", "Mo", "Mo", "Mo", "Mo", "Mo", "Mo", "Mo", "Mo", "Mo", "Mo", "Mo", "Mo", "Mo", "Mo", "Mo", "Mo", "Mo", "Mo", "Cu"], "cell": [[9.4533, 0.0, 0.0], [0.0, 7.046074, 0.0], [0.0, -3.053299, 20.233088]], "positions": [[2.989049, 3.474008, 15.899158], [1.431584, 1.334099, 16.32573], [2.969186, -0.704158, 16.892446], [1.409951, 4.242506, 17.838521], [2.990705, 2.075697, 18.506664], [1.44008, 0.018288, 19.216393], [2.984592, -2.088412, 19.89856], [1.412288, 5.88673, 0.384826], [2.989197, 3.791804, 1.102501], [1.41518, 1.7019, 1.790815], [2.979217, -0.413315, 2.465923], [1.389599, 4.495021, 3.217576], [2.996417, 2.468559, 3.941342], [1.407766, 0.316086, 4.488138], [0.70017, -1.116702, 14.96124], [1.474422, 3.292601, 13.810796], [9.329675, 1.130244, 13.456956], [1.536162, -0.988396, 12.435972], [9.420152, 3.90439, 11.778576], [1.540708, 1.776294, 11.197188], [9.418179, -0.288535, 10.485317], [1.554377, 4.552063, 9.698921], [9.410742, 2.501969, 9.019046], [1.540876, 0.363588, 8.464413], [0.024389, 5.247239, 7.68594], [1.490954, 3.09022, 6.711204], [9.356598, 0.840568, 6.464365], [2.887346, 5.187026, 5.270939], [6.162238, 3.485083, 15.874327], [4.5761, 1.336637, 16.325274], [6.137436, -0.713896, 17.271916], [4.560243, 4.24268, 17.838762], [6.135437, 2.091424, 18.533198], [4.541693, 0.016931, 19.21837], [6.130054, -2.106122, 19.970255], [4.556276, 5.887711, 0.383018], [6.13374, 3.79454, 1.12044], [4.559306, 1.698936, 1.790782], [6.128581, -0.421405, 2.486059], [4.535418, 4.495206, 3.218534], [6.149106, 2.468767, 3.947641], [4.553086, 0.307404, 4.491532], [5.110286, -1.11422, 14.970558], [4.641905, 3.302482, 13.811483], [3.059813, 1.048964, 13.596098], [4.786313, -0.990477, 12.443059], [3.115735, 3.884427, 11.786347], [4.672285, 1.778015, 11.200858], [3.125695, -0.297281, 10.508191], [4.703026, 4.553858, 9.712753], [3.110528, 2.500639, 9.00869], [4.694647, 0.379615, 8.469117], [3.189779, 5.248865, 7.714092], [4.628455, 3.064426, 6.246147], [3.050177, 0.81739, 6.464733], [6.037532, 5.188819, 5.274911], [9.266704, 3.484665, 15.876505], [7.731867, 1.314906, 16.30227], [9.256022, -0.714315, 17.269202], [7.710894, 4.213846, 17.882392], [9.298517, 2.092021, 18.533674], [7.717099, 0.023128, 19.269858], [9.294167, -2.102482, 19.972657], [7.710895, 5.885836, 0.406312], [9.29742, 3.795701, 1.117868], [7.715583, 1.698114, 1.808196], [9.283709, -0.418999, 2.480413], [7.690326, 4.492255, 3.229971], [9.30542, 2.473633, 3.952151], [7.704682, 0.31401, 4.494119], [7.632968, -1.156092, 15.031475], [7.78774, 3.455442, 13.811114], [6.243175, 1.1343, 13.45323], [7.891074, -0.987677, 12.5543], [6.274134, 3.902629, 11.779502], [7.833971, 1.789215, 11.203659], [6.287479, -0.283876, 10.494562], [7.85438, 4.563487, 9.712563], [6.25652, 2.505995, 9.007191], [7.848508, 0.368802, 8.468328], [6.321465, 5.249153, 7.714372], [7.77339, 3.096087, 6.714181], [6.207449, 0.820887, 6.467231], [9.194787, 5.19562, 5.249874], [3.02549, -1.715478, 14.183186]]}, "relaxed_by_dft_angstrom": {"symbols": ["Mo", "Mo", "Mo", "Mo", "Mo", "Mo", "Mo", "Mo", "Mo", "Mo", "Mo", "Mo", "Mo", "Mo", "Mo", "Mo", "Mo", "Mo", "Mo", "Mo", "Mo", "Mo", "Mo", "Mo", "Mo", "Mo", "Mo", "Mo", "Mo", "Mo", "Mo", "Mo", "Mo", "Mo", "Mo", "Mo", "Mo", "Mo", "Mo", "Mo", "Mo", "Mo", "Mo", "Mo", "Mo", "Mo", "Mo", "Mo", "Mo", "Mo", "Mo", "Mo", "Mo", "Mo", "Mo", "Mo", "Mo", "Mo", "Mo", "Mo", "Mo", "Mo", "Mo", "Mo", "Mo", "Mo", "Mo", "Mo", "Mo", "Mo", "Mo", "Mo", "Mo", "Mo", "Mo", "Mo", "Mo", "Mo", "Mo", "Mo", "Mo", "Mo", "Mo", "Mo", "Cu"], "cell": [[9.4533, 0.0, 0.0], [0.0, 7.046074, 0.0], [0.0, -3.053299, 20.233088]], "positions": [[3.028504, 3.496881, 15.864604], [1.450703, 1.338914, 16.332117], [3.012033, -0.686196, 16.928779], [1.433267, 4.249506, 17.839605], [2.995096, 2.089655, 18.503031], [1.435366, 0.025921, 19.224456], [2.983161, -2.084886, 19.901321], [1.406745, 5.889338, 0.391598], [2.976842, 3.790317, 1.100729], [1.396918, 1.695525, 1.799188], [2.953071, -0.414004, 2.473943], [1.36346, 4.486339, 3.224655], [2.961459, 2.440125, 3.947844], [1.369877, 0.295651, 4.50499], [0.832604, -1.125027, 14.996925], [1.490746, 3.235033, 13.808203], [9.350391, 1.090345, 13.459157], [1.467268, -0.996729, 12.426563], [9.401999, 3.910811, 11.784886], [1.534163, 1.784401, 11.185514], [9.405355, -0.281344, 10.476695], [1.562805, 4.556474, 9.684205], [9.407477, 2.524944, 9.014101], [1.54128, 0.373531, 8.473941], [0.096714, 5.257992, 7.66386], [1.480037, 3.08269, 6.649707], [9.328122, 0.851087, 6.482497], [2.819692, 5.175288, 5.265468], [6.202011, 3.531671, 15.852309], [4.593062, 1.345552, 16.337687], [6.175351, -0.684941, 17.285349], [4.583712, 4.24911, 17.83974], [6.143778, 2.1075, 18.530725], [4.542407, 0.022711, 19.228341], [6.131043, -2.106862, 19.966635], [4.551637, 5.891023, 0.388331], [6.120466, 3.789719, 1.117022], [4.537472, 1.687495, 1.79946], [6.102103, -0.423501, 2.488116], [4.505396, 4.478916, 3.217946], [6.106767, 2.441114, 3.945762], [4.518576, 0.270778, 4.509268], [5.256284, -1.07405, 15.005742], [4.642216, 3.238187, 13.815547], [3.074404, 1.058813, 13.513017], [4.715146, -1.007694, 12.43492], [3.089256, 3.901552, 11.79458], [4.67152, 1.784956, 11.187916], [3.110252, -0.293696, 10.5106], [4.718774, 4.560032, 9.694298], [3.105234, 2.518619, 9.010752], [4.701382, 0.394454, 8.471278], [3.259355, 5.266149, 7.687979], [4.611194, 3.074788, 6.226332], [3.02102, 0.827854, 6.48004], [5.990788, 5.180687, 5.245919], [9.310368, 3.516368, 15.85847], [7.742301, 1.347712, 16.30797], [9.298416, -0.685113, 17.274366], [7.735004, 4.214987, 17.887319], [9.304174, 2.106238, 18.529663], [7.720741, 0.025188, 19.268659], [9.29045, -2.105061, 19.967816], [7.706018, 5.883423, 0.414163], [9.288483, 3.792362, 1.117098], [7.695452, 1.691336, 1.812786], [9.257526, -0.421561, 2.487401], [7.656817, 4.476873, 3.230763], [9.267326, 2.450488, 3.949529], [7.669457, 0.2921, 4.511499], [7.763184, -1.180923, 15.086476], [7.79564, 3.371019, 13.807113], [6.253898, 1.09492, 13.453709], [7.828503, -1.01072, 12.568321], [6.240447, 3.912978, 11.784562], [7.830154, 1.788574, 11.200099], [6.271202, -0.276721, 10.488554], [7.86805, 4.563258, 9.713892], [6.260707, 2.530465, 9.010882], [7.847082, 0.369319, 8.47987], [6.392056, 5.254663, 7.696018], [7.766187, 3.105921, 6.703608], [6.178907, 0.856587, 6.478167], [9.124196, 5.173201, 5.24457], [3.061775, -1.689788, 14.199432]]}}, {"cell": "Σ5(210) tilt boundary with one Cu", "site": "in place of one Mo, 0.2 Å from site 4, 12 neighbours at 2.51–3.28 Å and the next at 3.89", "energy_from_the_grain_eV": -0.874, "k_mesh": [4, 5, 2], "energy_eV": -418922.76931892644, "stress_GPa": [[2.5744, -0.0406, 0.3709], [-0.0406, 3.3299, 0.2604], [0.3709, 0.2604, 0.3424]], "total_site_moment_bohr_magnetons": 0.0, "start_made_by": "relaxation in the learned potential PET-OMat", "start_angstrom": {"symbols": ["Mo", "Mo", "Mo", "Mo", "Mo", "Mo", "Mo", "Mo", "Mo", "Mo", "Mo", "Mo", "Mo", "Mo", "Mo", "Mo", "Mo", "Mo", "Mo", "Mo", "Mo", "Mo", "Mo", "Mo", "Cu", "Mo", "Mo", "Mo", "Mo", "Mo", "Mo", "Mo", "Mo", "Mo", "Mo", "Mo", "Mo", "Mo", "Mo", "Mo", "Mo", "Mo", "Mo", "Mo", "Mo", "Mo", "Mo", "Mo", "Mo", "Mo", "Mo", "Mo", "Mo", "Mo", "Mo", "Mo", "Mo", "Mo", "Mo", "Mo", "Mo", "Mo", "Mo", "Mo", "Mo", "Mo", "Mo", "Mo", "Mo", "Mo", "Mo", "Mo", "Mo", "Mo", "Mo", "Mo", "Mo", "Mo", "Mo", "Mo", "Mo", "Mo", "Mo", "Mo"], "cell": [[9.4533, 0.0, 0.0], [0.0, 7.046074, 0.0], [0.0, -3.053299, 20.233088]], "positions": [[2.990154, 3.576375, 15.818406], [1.433258, 1.423065, 16.318394], [2.974628, -0.62141, 17.090288], [1.413767, 4.288247, 17.834029], [2.995861, 2.159114, 18.500413], [1.421239, 0.066309, 19.201244], [2.992901, -2.039542, 19.920213], [1.416442, 5.929259, 0.384562], [2.996118, 3.833543, 1.090863], [1.420511, 1.735531, 1.793438], [2.987242, -0.386992, 2.466336], [1.39058, 4.522425, 3.246566], [3.007245, 2.479806, 3.945578], [1.410979, 0.315354, 4.503034], [1.339025, -1.216687, 15.018642], [1.477552, 3.297287, 13.790669], [9.360389, 1.039379, 13.540424], [1.575831, -1.084489, 12.580429], [9.414081, 3.80182, 11.774385], [1.518331, 1.674156, 11.220634], [9.420614, -0.394951, 10.525764], [1.549924, 4.464135, 9.741807], [9.402857, 2.462617, 8.996241], [1.533428, 0.282713, 8.501493], [0.005617, 5.152876, 7.793719], [1.482057, 3.038589, 6.291205], [9.358093, 0.775953, 6.510946], [2.94698, 5.187381, 5.266684], [6.141441, 3.576375, 15.818406], [4.584473, 1.423103, 16.318583], [6.128204, -0.62141, 17.090288], [4.565924, 4.289719, 17.831196], [6.149092, 2.159114, 18.500413], [4.573267, 0.068596, 19.199742], [6.143934, -2.039542, 19.920213], [4.568417, 5.931698, 0.374815], [6.150417, 3.833543, 1.090863], [4.572476, 1.735572, 1.784464], [6.144607, -0.386992, 2.466336], [4.551416, 4.521861, 3.199081], [6.161702, 2.479806, 3.945578], [4.565797, 0.336713, 4.491916], [4.490073, -1.217038, 15.023928], [4.631443, 3.288699, 13.798588], [3.057276, 1.047299, 13.582431], [4.732267, -1.085574, 12.582626], [3.113297, 3.80025, 11.783782], [4.676207, 1.67348, 11.228195], [3.118619, -0.37973, 10.554675], [4.693964, 4.479947, 9.728797], [3.096114, 2.422538, 9.032794], [4.687431, 0.276323, 8.491753], [3.132244, 5.187516, 7.73444], [4.633739, 3.059415, 6.786604], [3.051698, 0.794986, 6.490192], [6.033167, 5.187381, 5.266684], [9.292447, 3.575382, 15.821501], [7.735689, 1.423065, 16.318394], [9.278066, -0.621744, 17.091445], [7.718081, 4.288247, 17.834029], [9.299126, 2.155957, 18.503408], [7.725296, 0.066309, 19.201244], [9.295067, -2.042577, 19.919688], [7.720393, 5.929259, 0.384562], [9.299917, 3.830996, 1.102125], [7.724442, 1.735531, 1.793438], [9.292574, -0.395101, 2.481008], [7.712253, 4.522425, 3.246566], [9.311123, 2.466573, 3.948491], [7.720616, 0.315354, 4.503034], [7.641122, -1.216687, 15.018642], [7.785335, 3.297287, 13.790669], [6.210203, 1.047299, 13.582431], [7.888703, -1.084489, 12.580429], [6.261566, 3.80025, 11.783782], [7.834083, 1.674156, 11.220634], [6.26931, -0.37973, 10.554675], [7.838005, 4.464135, 9.741807], [6.256301, 2.422538, 9.032794], [7.841435, 0.282713, 8.501493], [6.332291, 5.187516, 7.73444], [7.785422, 3.038589, 6.291205], [6.211188, 0.794986, 6.490192], [9.216723, 5.190731, 5.301792]]}, "relaxed_by_dft_angstrom": {"symbols": ["Mo", "Mo", "Mo", "Mo", "Mo", "Mo", "Mo", "Mo", "Mo", "Mo", "Mo", "Mo", "Mo", "Mo", "Mo", "Mo", "Mo", "Mo", "Mo", "Mo", "Mo", "Mo", "Mo", "Mo", "Cu", "Mo", "Mo", "Mo", "Mo", "Mo", "Mo", "Mo", "Mo", "Mo", "Mo", "Mo", "Mo", "Mo", "Mo", "Mo", "Mo", "Mo", "Mo", "Mo", "Mo", "Mo", "Mo", "Mo", "Mo", "Mo", "Mo", "Mo", "Mo", "Mo", "Mo", "Mo", "Mo", "Mo", "Mo", "Mo", "Mo", "Mo", "Mo", "Mo", "Mo", "Mo", "Mo", "Mo", "Mo", "Mo", "Mo", "Mo", "Mo", "Mo", "Mo", "Mo", "Mo", "Mo", "Mo", "Mo", "Mo", "Mo", "Mo", "Mo"], "cell": [[9.4533, 0.0, 0.0], [0.0, 7.046074, 0.0], [0.0, -3.053299, 20.233088]], "positions": [[2.958723, 3.558736, 15.82163], [1.406385, 1.404692, 16.319944], [2.912423, -0.638047, 17.088679], [1.370264, 4.274908, 17.836352], [2.957948, 2.142359, 18.500426], [1.387267, 0.050031, 19.199581], [2.956813, -2.053494, 19.914289], [1.382335, 5.915873, 0.383883], [2.960889, 3.817227, 1.091939], [1.386349, 1.713456, 1.791742], [2.963771, -0.395058, 2.464726], [1.369564, 4.505476, 3.23424], [2.97226, 2.443095, 3.936722], [1.396004, 0.288249, 4.524218], [1.203777, -1.234704, 15.003407], [1.509379, 3.270717, 13.79271], [9.390276, 1.027388, 13.518786], [1.680713, -1.077493, 12.567477], [9.474025, 3.827164, 11.788885], [1.581264, 1.687502, 11.204972], [9.494657, -0.388612, 10.50737], [1.620391, 4.474946, 9.72646], [9.462815, 2.483233, 9.020331], [1.569955, 0.268761, 8.472073], [-0.012432, 5.169339, 7.797417], [1.479793, 3.101878, 6.23054], [9.375232, 0.926288, 6.526034], [2.920999, 5.181753, 5.239278], [6.111869, 3.568917, 15.818519], [4.553453, 1.407909, 16.312755], [6.065036, -0.63448, 17.086376], [4.521889, 4.275525, 17.83438], [6.111486, 2.144759, 18.498135], [4.539693, 0.054269, 19.195005], [6.104242, -2.055964, 19.916946], [4.535297, 5.914072, 0.380702], [6.112018, 3.815485, 1.089868], [4.542422, 1.71717, 1.783976], [6.117949, -0.403122, 2.475225], [4.538602, 4.499573, 3.209864], [6.134735, 2.444194, 3.941643], [4.551031, 0.311334, 4.505222], [4.357504, -1.229897, 15.017512], [4.652758, 3.270538, 13.806121], [3.085906, 1.040193, 13.574312], [4.842211, -1.073412, 12.593411], [3.17221, 3.824245, 11.789189], [4.736755, 1.686701, 11.234891], [3.18802, -0.360161, 10.552417], [4.763626, 4.49756, 9.743997], [3.152225, 2.452835, 9.026228], [4.741442, 0.292158, 8.503636], [3.267757, 5.232995, 7.731624], [4.661059, 3.09806, 6.795346], [3.062908, 0.873766, 6.508823], [6.002282, 5.185136, 5.278589], [9.265195, 3.558831, 15.826782], [7.705594, 1.409991, 16.319503], [9.218962, -0.633593, 17.092734], [7.67459, 4.275634, 17.836728], [9.260366, 2.142139, 18.507105], [7.689346, 0.051674, 19.201039], [9.256666, -2.057067, 19.913654], [7.684944, 5.914959, 0.388889], [9.262957, 3.815047, 1.100373], [7.690716, 1.714804, 1.795732], [9.266039, -0.39904, 2.478554], [7.699437, 4.503273, 3.248088], [9.285284, 2.449755, 3.934388], [7.715231, 0.276189, 4.522137], [7.530407, -1.22537, 15.013833], [7.812543, 3.2811, 13.802542], [6.234905, 1.048509, 13.612267], [7.99031, -1.082522, 12.570967], [6.320617, 3.820013, 11.79914], [7.901194, 1.687292, 11.231033], [6.337159, -0.357393, 10.567395], [7.901637, 4.473944, 9.77184], [6.30617, 2.441417, 9.040513], [7.884488, 0.297204, 8.506502], [6.418409, 5.218587, 7.753096], [7.76603, 3.099556, 6.217646], [6.212596, 0.833325, 6.502064], [9.231171, 5.220204, 5.294339]]}}], "run_times": ["r²SCAN equation of state in the DFT code (1 atoms): 13 s on 16 vCPUs (Intel Xeon).", "vibrations with the learned potential PET-OMat (128 atoms): 84 s on 16 vCPUs (AMD EPYC).", "search for sites, and vibrations, with the learned potential PET-OMat, 4 runs (84 to 128 atoms): 76 to 200 s each on 16 vCPUs (AMD EPYC, Intel Xeon).", "r²SCAN relaxation, 10 runs (84 to 128 atoms): 46 to 1,565 s each on 16 vCPUs (AMD EPYC, Intel Xeon).", "search for the boundary's structure with the learned potential PET-OMat, 3 runs (84 to 108 atoms): 34 to 50 s each on 16 vCPUs (AMD EPYC).", "r²SCAN relaxation, 3 runs (96 to 97 atoms): 144 to 614 s each on 60 vCPUs (AMD EPYC)."]}